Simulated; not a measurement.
{"series": "The resistance that Ni adds to conductors' grain boundaries", "what_changes": "the conductor and its boundary, and with them the coverage, which is the calculated one nearest 3 guests per nm²", "about": "These values are gathered from the members' own records, and the series may have further members that aren't given here. A pair of members is compared in the methods that have both. The methods disagree on it if two put it in opposite orders, each by more than any stated margin, and it's otherwise too close to tell if one is within that margin. Signs are counted likewise. A percentage is null where the mean size is within the margin. Agreement between methods doesn't show that they're right.", "quantities": [{"quantity": "the added specific resistance, in fΩ m²", "methods_and_checks": [{"for": ["Ni at the Σ11 (113)[1-10] symmetric tilt boundary of Cu (fcc), 3.14 per nm²", "Ni at the Σ11 (332)[1-10] symmetric tilt boundary of Cu (fcc), 3.34 per nm²", "Ni at the Σ13 (320)[001] symmetric tilt boundary of Cu (fcc), 4.34 per nm²", "Ni at the Σ13 (431)[-111] symmetric tilt boundary of Cu (fcc), 3.07 per nm²", "Ni at the Σ13 (510)[001] symmetric tilt boundary of Cu (fcc), 3.07 per nm²", "Ni at the Σ17 (410)[001] symmetric tilt boundary of Cu (fcc), 3.79 per nm²", "Ni at the Σ19 (331)[1-10] symmetric tilt boundary of Cu (fcc), 3.59 per nm²", "Ni at the Σ27 (115)[1-10] symmetric tilt boundary of Cu (fcc), 3.01 per nm²", "Ni at the Σ3 (111)[1-10] symmetric tilt boundary of Cu (fcc), 3.01 per nm²", "Ni at the Σ3 (112)[1-10] symmetric tilt boundary of Cu (fcc), 3.19 per nm²", "Ni at the Σ5 (001) twist boundary of Cu (fcc), 3.13 per nm²", "Ni at the Σ5 (210)[001] symmetric tilt boundary of Cu (fcc), 3.5 per nm²", "Ni at the Σ5 (310)[001] symmetric tilt boundary of Cu (fcc), 2.47 per nm²", "Ni at the Σ7 (111) twist boundary of Cu (fcc), 2.58 per nm²", "Ni at the Σ7 (321)[-111] symmetric tilt boundary of Cu (fcc), 4.18 per nm²", "Ni at the Σ9 (111)/(-1-15)[1-10] asymmetric tilt boundary of Cu (fcc), 1.0 per nm²", "Ni at the Σ9 (114)[1-10] symmetric tilt boundary of Cu (fcc), 3.69 per nm²", "Ni at the Σ9 (221)[1-10] symmetric tilt boundary of Cu (fcc), 2.61 per nm²", "Ni at the (10-11)[1-210] symmetric tilt boundary of Ru (hcp), 2.53 per nm²", "Ni at the (10-12)[1-210] symmetric tilt boundary of Ru (hcp), 2.92 per nm²", "Ni at the (10-13)[1-210] symmetric tilt boundary of Ru (hcp), 2.25 per nm²", "Ni at the (11-21)[1-100] symmetric tilt boundary of Ru (hcp), 2.39 per nm²", "Ni at the (11-22)[1-100] symmetric tilt boundary of Ru (hcp), 4.23 per nm²", "Ni at the (11-23)[1-100] symmetric tilt boundary of Ru (hcp), 3.63 per nm²", "Ni at the (11-24)[1-100] symmetric tilt boundary of Ru (hcp), 3.1 per nm²", "Ni at the (20-21)[1-210] symmetric tilt boundary of Ru (hcp), 4.18 per nm²", "Ni at the (21-31) twin boundary of Ru (hcp), 3.21 per nm²", "Ni at the Σ11 (113)[1-10] symmetric tilt boundary of Mo (bcc), 3.04 per nm²", "Ni at the Σ11 (332)[1-10] symmetric tilt boundary of Mo (bcc), 4.3 per nm²", "Ni at the Σ13 (431)[-111] symmetric tilt boundary of Mo (bcc), 3.95 per nm²", "Ni at the Σ13 (510)[001] symmetric tilt boundary of Mo (bcc), 3.95 per nm²", "Ni at the Σ17 (530)[001] symmetric tilt boundary of Mo (bcc), 3.46 per nm²", "Ni at the Σ19 (116)[1-10] symmetric tilt boundary of Mo (bcc), 3.27 per nm²", "Ni at the Σ3 (110) twist boundary of Mo (bcc), 2.37 per nm²", "Ni at the Σ3 (111)[1-10] symmetric tilt boundary of Al (fcc), 2.89 per nm²", "Ni at the Σ3 (111)[1-10] symmetric tilt boundary of Mo (bcc), 2.91 per nm²", "Ni at the Σ3 (112)[1-10] symmetric tilt boundary of Al (fcc), 2.56 per nm²", "Ni at the Σ3 (112)[1-10] symmetric tilt boundary of Mo (bcc), 2.74 per nm²", "Ni at the Σ5 (001) twist boundary of Mo (bcc), 2.01 per nm²", "Ni at the Σ5 (210)[001] symmetric tilt boundary of Al (fcc), 2.8 per nm²", "Ni at the Σ5 (210)[001] symmetric tilt boundary of Mo (bcc), 1.13 per nm²", "Ni at the Σ5 (310)[001] symmetric tilt boundary of Al (fcc), 3.96 per nm²", "Ni at the Σ5 (310)[001] symmetric tilt boundary of Mo (bcc), 3.19 per nm²", "Ni at the Σ7 (0001) twist boundary of Ru (hcp), 2.26 per nm²", "Ni at the Σ7 (21-30)[0001] symmetric tilt boundary of Ru (hcp), 3.28 per nm²", "Ni at the Σ7 (321)[-111] symmetric tilt boundary of Mo (bcc), 2.69 per nm²", "Ni at the Σ9 (114)[1-10] symmetric tilt boundary of Mo (bcc), 2.37 per nm²", "Ni at the Σ9 (221)[1-10] symmetric tilt boundary of Mo (bcc), 3.36 per nm²", "Ni in place of Al at the (101)[010] symmetric tilt boundary of CuAl2 (θ phase), 4.34 per nm²", "Ni in place of Al at the (112)[1-10] symmetric tilt boundary of CuAl2 (θ phase), 1.21 per nm²", "Ni in place of Al at the (211) twin boundary of CuAl2 (θ phase), 2.71 per nm²", "Ni in place of Al at the Σ3 (111)[1-10] symmetric tilt boundary of NiAl (CsCl type), 3.52 per nm²", "Ni in place of Al at the Σ3 (112)[1-10] symmetric tilt boundary of Al3Sc (L12), 1.22 per nm²", "Ni in place of Al at the Σ3 (112)[1-10] symmetric tilt boundary of NiAl (CsCl type), 2.49 per nm²", "Ni in place of Al at the Σ3 (112)[1-10] symmetric tilt boundary of RuAl (CsCl type), 2.29 per nm²", "Ni in place of Al at the Σ5 (210)[001] symmetric tilt boundary of Al3Sc (L12), 2.68 per nm²", "Ni in place of Al at the Σ5 (210)[001] symmetric tilt boundary of NiAl (CsCl type), 2.73 per nm²", "Ni in place of Al at the Σ5 (310)[001] symmetric tilt boundary of Al3Sc (L12), 1.89 per nm²", "Ni in place of Al at the Σ5 (310)[001] symmetric tilt boundary of CuAl2 (θ phase), 2.2 per nm²", "Ni in place of Al at the Σ5 (310)[001] symmetric tilt boundary of NiAl (CsCl type), 3.86 per nm²", "Ni in place of Al at the Σ7 (321)[-111] symmetric tilt boundary of NiAl (CsCl type), 3.26 per nm²", "Ni in place of Al at the Σ7 (321)[-111] symmetric tilt boundary of RuAl (CsCl type), 3.0 per nm²", "Ni in place of Al at the Σ9 (221)[1-10] symmetric tilt boundary of NiAl (CsCl type), 4.06 per nm²", "Ni in place of Al at the Σ9 (221)[1-10] symmetric tilt boundary of RuAl (CsCl type), 3.75 per nm²", "Ni in place of Co at the Σ11 (113)[1-10] symmetric tilt boundary of CoSi2 (fluorite), 2.13 per nm²", "Ni in place of Co at the Σ5 (310)[001] symmetric tilt boundary of CoSi2 (fluorite), 1.12 per nm²", "Ni in place of Cu at the (101)[010] symmetric tilt boundary of CuAl2 (θ phase), 4.34 per nm²", "Ni in place of Cu at the (112)[1-10] symmetric tilt boundary of CuAl2 (θ phase), 1.21 per nm²", "Ni in place of Cu at the (211) twin boundary of CuAl2 (θ phase), 2.71 per nm²", "Ni in place of Cu at the Σ5 (310)[001] symmetric tilt boundary of CuAl2 (θ phase), 2.2 per nm²", "Ni in place of Mo at the (112)[1-10] symmetric tilt boundary of MoSi2 (C11b), 2.44 per nm²", "Ni in place of Ru at the Σ3 (111)[1-10] symmetric tilt boundary of RuAl (CsCl type), 3.24 per nm²", "Ni in place of Ru at the Σ3 (112)[1-10] symmetric tilt boundary of RuAl (CsCl type), 2.29 per nm²", "Ni in place of Ru at the Σ5 (210)[001] symmetric tilt boundary of RuAl (CsCl type), 2.51 per nm²", "Ni in place of Ru at the Σ5 (310)[001] symmetric tilt boundary of RuAl (CsCl type), 3.55 per nm²", "Ni in place of Ru at the Σ7 (321)[-111] symmetric tilt boundary of RuAl (CsCl type), 3.0 per nm²", "Ni in place of Ru at the Σ9 (221)[1-10] symmetric tilt boundary of RuAl (CsCl type), 3.75 per nm²", "Ni in place of Sc at the Σ3 (112)[1-10] symmetric tilt boundary of Al3Sc (L12), 1.22 per nm²", "Ni in place of Sc at the Σ5 (210)[001] symmetric tilt boundary of Al3Sc (L12), 2.68 per nm²", "Ni in place of Sc at the Σ5 (310)[001] symmetric tilt boundary of Al3Sc (L12), 1.89 per nm²", "Ni in place of Si at the (011) twin boundary of NiSi (MnP type), 3.01 per nm²", "Ni in place of Si at the (011) twin boundary of TiSi2 (C54), 3.53 per nm²", "Ni in place of Si at the (101) twin boundary of NiSi (MnP type), 1.98 per nm²", "Ni in place of Si at the (110) twin boundary of NiSi (MnP type), 2.94 per nm²", "Ni in place of Si at the (111) twin boundary of NiSi (MnP type), 0.88 per nm²", "Ni in place of Si at the (112)[1-10] symmetric tilt boundary of MoSi2 (C11b), 1.22 per nm²", "Ni in place of Si at the (113) twin boundary of TiSi2 (C54), 2.79 per nm²", "Ni in place of Si at the (131) twin boundary of TiSi2 (C54), 2.74 per nm²", "Ni in place of Si at the Σ11 (113)[1-10] symmetric tilt boundary of CoSi2 (fluorite), 2.13 per nm²", "Ni in place of Si at the Σ5 (310)[001] symmetric tilt boundary of CoSi2 (fluorite), 1.12 per nm²", "Ni in place of Ti at the (011) twin boundary of TiSi2 (C54), 3.53 per nm²", "Ni in place of Ti at the (113) twin boundary of TiSi2 (C54), 2.79 per nm²", "Ni in place of Ti at the (131) twin boundary of TiSi2 (C54), 2.74 per nm²"], "about": "Landauer transmission from plane-wave DFT, in r²SCAN, PBEsol and LAK (the meta-GGA of Lebeda, Aschebrock and Kümmel), across one flat, ordered boundary that r²SCAN relaxed from potentials' proposals. The resistance leaves out the perfect crystals' ballistic one. We found no usable measurement of what a known amount of an impurity adds to a boundary's resistance. On elemental metals' clean boundaries this method missed its lab check, as in earlier studies, since real polycrystals resisted up to several times as much. The guests are an ordered array, relaxed from the lowest site that a dilute search found."}, {"for": ["Ni at the Σ11 (113)[1-10] symmetric tilt boundary of Rh (fcc), 2.78 per nm²", "Ni at the Σ3 (111)[1-10] symmetric tilt boundary of Rh (fcc), 3.2 per nm²", "Ni at the Σ3 (112)[1-10] symmetric tilt boundary of Rh (fcc), 2.83 per nm²", "Ni at the Σ5 (001) twist boundary of Rh (fcc), 2.77 per nm²", "Ni at the Σ5 (210)[001] symmetric tilt boundary of Rh (fcc), 3.1 per nm²", "Ni at the Σ5 (310)[001] symmetric tilt boundary of Rh (fcc), 4.38 per nm²", "Ni at the Σ7 (321)[-111] symmetric tilt boundary of Rh (fcc), 3.7 per nm²", "Ni at the Σ9 (114)[1-10] symmetric tilt boundary of Rh (fcc), 3.26 per nm²", "Ni at the Σ9 (221)[1-10] symmetric tilt boundary of Rh (fcc), 2.31 per nm²", "Ni in place of Al at the Σ3 (111)[1-10] symmetric tilt boundary of RuAl (CsCl type), 3.24 per nm²", "Ni in place of Al at the Σ5 (310)[001] symmetric tilt boundary of RuAl (CsCl type), 3.55 per nm²"], "about": "The resistance leaves out the perfect crystals' ballistic one. We found no usable measurement of what a known amount of an impurity adds to a boundary's resistance. On elemental metals' clean boundaries this method missed its lab check, as in earlier studies, since real polycrystals resisted up to several times as much. The guests are an ordered array, relaxed from the lowest site that a dilute search found."}, {"for": ["Ni at the Σ3 (111)[1-10] symmetric tilt boundary of W (bcc), 2.87 per nm²", "Ni at the Σ7 (321)[-111] symmetric tilt boundary of W (bcc), 2.66 per nm²", "Ni at the Σ9 (114)[1-10] symmetric tilt boundary of W (bcc), 2.35 per nm²"], "about": "Landauer transmission from plane-wave DFT, in r²SCAN, PBEsol, LAK (the meta-GGA of Lebeda, Aschebrock and Kümmel) and PBEsol+SOC (with spin–orbit coupling), across one flat, ordered boundary that r²SCAN relaxed from potentials' proposals. The resistance leaves out the perfect crystals' ballistic one. We found no usable measurement of what a known amount of an impurity adds to a boundary's resistance. On elemental metals' clean boundaries this method missed its lab check, as in earlier studies, since real polycrystals resisted up to several times as much. The guests are an ordered array, relaxed from the lowest site that a dilute search found."}], "members": [{"member": "Ni at the Σ11 (113)[1-10] symmetric tilt boundary of Cu (fcc), 3.14 per nm²", "note": "The clean boundary has 0.065 fΩ m² in r²SCAN. In r²SCAN the guest hardly binds to this boundary, if at all, so it wouldn't gather there. Its site lies 3.3 Å from the plane, inside a grain. In r²SCAN and PBEsol and LAK this cell or the clean one lacks the second, refined self-consistent run, so their difference is less sure.", "r²SCAN": 0.0507, "PBEsol": 0.05, "LAK": 0.0519}, {"member": "Ni at the Σ11 (332)[1-10] symmetric tilt boundary of Cu (fcc), 3.34 per nm²", "note": "The clean boundary has 0.183 fΩ m² in r²SCAN. In r²SCAN the guest hardly binds to this boundary, if at all, so it wouldn't gather there. Its site lies 2.7 Å from the plane, inside a grain. In r²SCAN and PBEsol and LAK this cell or the clean one lacks the second, refined self-consistent run, so their difference is less sure.", "r²SCAN": 0.037, "PBEsol": 0.038, "LAK": 0.037}, {"member": "Ni at the Σ13 (320)[001] symmetric tilt boundary of Cu (fcc), 4.34 per nm²", "note": "The clean boundary has 0.117 fΩ m² in r²SCAN. In r²SCAN the guest hardly binds to this boundary, if at all, so it wouldn't gather there. Its site lies 3.4 Å from the plane, inside a grain. In r²SCAN and PBEsol and LAK this cell or the clean one lacks the second, refined self-consistent run, so their difference is less sure.", "r²SCAN": 0.072, "PBEsol": 0.071, "LAK": 0.073}, {"member": "Ni at the Σ13 (431)[-111] symmetric tilt boundary of Cu (fcc), 3.07 per nm²", "note": "The clean boundary has 0.141 fΩ m² in r²SCAN. In r²SCAN the guest hardly binds to this boundary, if at all, so it wouldn't gather there. Its site lies 3.5 Å from the plane, inside a grain. In r²SCAN and PBEsol and LAK this cell or the clean one lacks the second, refined self-consistent run, so their difference is less sure.", "r²SCAN": 0.041, "PBEsol": 0.04, "LAK": 0.041}, {"member": "Ni at the Σ13 (510)[001] symmetric tilt boundary of Cu (fcc), 3.07 per nm²", "note": "The clean boundary has 0.112 fΩ m² in r²SCAN. In r²SCAN the guest hardly binds to this boundary, if at all, so it wouldn't gather there. Its site lies 3.1 Å from the plane, inside a grain. In r²SCAN and PBEsol and LAK this cell or the clean one lacks the second, refined self-consistent run, so their difference is less sure.", "r²SCAN": 0.058, "PBEsol": 0.057, "LAK": 0.059}, {"member": "Ni at the Σ17 (410)[001] symmetric tilt boundary of Cu (fcc), 3.79 per nm²", "note": "The clean boundary has 0.129 fΩ m² in r²SCAN. In r²SCAN the guest hardly binds to this boundary, if at all, so it wouldn't gather there. Its site lies 3.2 Å from the plane, inside a grain. In r²SCAN and PBEsol and LAK this cell or the clean one lacks the second, refined self-consistent run, so their difference is less sure.", "r²SCAN": 0.072, "PBEsol": 0.071, "LAK": 0.074}, {"member": "Ni at the Σ19 (331)[1-10] symmetric tilt boundary of Cu (fcc), 3.59 per nm²", "note": "The clean boundary has 0.255 fΩ m² in r²SCAN. In r²SCAN the guest hardly binds to this boundary, if at all, so it wouldn't gather there. Its site lies 2.7 Å from the plane, inside a grain. In r²SCAN and PBEsol and LAK this cell or the clean one lacks the second, refined self-consistent run, so their difference is less sure.", "r²SCAN": 0.029, "PBEsol": 0.03, "LAK": 0.029}, {"member": "Ni at the Σ27 (115)[1-10] symmetric tilt boundary of Cu (fcc), 3.01 per nm²", "note": "The clean boundary has 0.121 fΩ m² in r²SCAN. The bicrystal in which it was searched was distorted even in its grains' middles, so thicker grains may have another form. In r²SCAN the guest hardly binds to this boundary, if at all, so it wouldn't gather there. Its site lies 2.3 Å from the plane. In r²SCAN and PBEsol and LAK this cell or the clean one lacks the second, refined self-consistent run, so their difference is less sure. An atom moved by 0.3 Å in the last relaxation, so this form differs from the bicrystal's.", "r²SCAN": 0.029, "PBEsol": 0.029, "LAK": 0.03}, {"member": "Ni at the Σ3 (111)[1-10] symmetric tilt boundary of Cu (fcc), 3.01 per nm²", "note": "The clean boundary has 0.0251 fΩ m² in r²SCAN. In r²SCAN the guest hardly binds to this boundary, if at all, so it wouldn't gather there. Its site lies 2.1 Å from the plane. In r²SCAN and PBEsol and LAK this cell or the clean one lacks the second, refined self-consistent run, so their difference is less sure.", "r²SCAN": 0.0687, "PBEsol": 0.068, "LAK": 0.0701}, {"member": "Ni at the Σ3 (112)[1-10] symmetric tilt boundary of Cu (fcc), 3.19 per nm²", "note": "The clean boundary has 0.105 fΩ m² in r²SCAN. In r²SCAN the guest hardly binds to this boundary, if at all, so it wouldn't gather there. Its site lies 3.0 Å from the plane, inside a grain. In r²SCAN and PBEsol and LAK this cell or the clean one lacks the second, refined self-consistent run, so their difference is less sure.", "r²SCAN": 0.034, "PBEsol": 0.035, "LAK": 0.035}, {"member": "Ni at the Σ5 (001) twist boundary of Cu (fcc), 3.13 per nm²", "note": "The clean boundary has 0.158 fΩ m² in r²SCAN. In r²SCAN the guest hardly binds to this boundary, if at all, so it wouldn't gather there. Its site lies 2.8 Å from the plane, inside a grain. In r²SCAN and PBEsol and LAK this cell or the clean one lacks the second, refined self-consistent run, so their difference is less sure.", "r²SCAN": 0.04, "PBEsol": 0.039, "LAK": 0.041}, {"member": "Ni at the Σ5 (210)[001] symmetric tilt boundary of Cu (fcc), 3.5 per nm²", "note": "The clean boundary has 0.142 fΩ m² in r²SCAN. In r²SCAN the guest hardly binds to this boundary, if at all, so it wouldn't gather there. Its site lies 3.4 Å from the plane, inside a grain.", "r²SCAN": 0.05, "PBEsol": 0.049, "LAK": 0.052}, {"member": "Ni at the Σ5 (310)[001] symmetric tilt boundary of Cu (fcc), 2.47 per nm²", "note": "The clean boundary has 0.153 fΩ m² in r²SCAN. In r²SCAN the guest hardly binds to this boundary, if at all, so it wouldn't gather there. Its site lies 3.3 Å from the plane, inside a grain.", "r²SCAN": 0.04, "PBEsol": 0.04, "LAK": 0.042}, {"member": "Ni at the Σ7 (111) twist boundary of Cu (fcc), 2.58 per nm²", "note": "The clean boundary has 0.104 fΩ m² in r²SCAN. In r²SCAN the guest hardly binds to this boundary, if at all, so it wouldn't gather there. Its site lies 3.1 Å from the plane, inside a grain. From its start at the searched site the grains slid by 0.9 Å, and neighbours' distances changed by up to 0.9 Å. So the boundary has changed its form, and the added resistance includes that. In r²SCAN and PBEsol and LAK this cell or the clean one lacks the second, refined self-consistent run, so their difference is less sure.", "r²SCAN": 0.053, "PBEsol": 0.052, "LAK": 0.054}, {"member": "Ni at the Σ7 (321)[-111] symmetric tilt boundary of Cu (fcc), 4.18 per nm²", "note": "The clean boundary has 0.157 fΩ m² in r²SCAN. In r²SCAN the guest hardly binds to this boundary, if at all, so it wouldn't gather there. Its site lies 3.0 Å from the plane, inside a grain. In r²SCAN and PBEsol and LAK this cell or the clean one lacks the second, refined self-consistent run, so their difference is less sure.", "r²SCAN": 0.066, "PBEsol": 0.065, "LAK": 0.068}, {"member": "Ni at the Σ9 (111)/(-1-15)[1-10] asymmetric tilt boundary of Cu (fcc), 1.0 per nm²", "note": "The clean boundary has 0.143 fΩ m² in r²SCAN. A lower candidate was set aside, since its grains had distorted to their middles or its relaxation hadn't ended. In r²SCAN the guest hardly binds to this boundary, if at all, so it wouldn't gather there. Its site lies 2.2 Å from the plane. In r²SCAN and PBEsol and LAK this cell or the clean one lacks the second, refined self-consistent run, so their difference is less sure.", "r²SCAN": 0.007, "PBEsol": 0.007, "LAK": 0.007}, {"member": "Ni at the Σ9 (114)[1-10] symmetric tilt boundary of Cu (fcc), 3.69 per nm²", "note": "The clean boundary has 0.118 fΩ m² in r²SCAN. Few or none of the search's random starts led straight to this form, so a lower one may well exist. In r²SCAN the guest hardly binds to this boundary, if at all, so it wouldn't gather there. Its site lies 3.0 Å from the plane, inside a grain. In r²SCAN and PBEsol and LAK this cell or the clean one lacks the second, refined self-consistent run, so their difference is less sure.", "r²SCAN": 0.041, "PBEsol": 0.041, "LAK": 0.041}, {"member": "Ni at the Σ9 (221)[1-10] symmetric tilt boundary of Cu (fcc), 2.61 per nm²", "note": "The clean boundary has 0.25 fΩ m² in r²SCAN. In r²SCAN the guest hardly binds to this boundary, if at all, so it wouldn't gather there. Its site lies 2.9 Å from the plane, inside a grain. In r²SCAN and PBEsol and LAK this cell or the clean one lacks the second, refined self-consistent run, so their difference is less sure.", "r²SCAN": 0.048, "PBEsol": 0.047, "LAK": 0.049}, {"member": "Ni at the (10-11)[1-210] symmetric tilt boundary of Ru (hcp), 2.53 per nm²", "note": "The clean boundary has 0.284 fΩ m² in r²SCAN. In r²SCAN and PBEsol and LAK this cell or the clean one lacks the second, refined self-consistent run, so their difference is less sure.", "r²SCAN": 0.097, "PBEsol": 0.098, "LAK": 0.095}, {"member": "Ni at the (10-12)[1-210] symmetric tilt boundary of Ru (hcp), 2.92 per nm²", "note": "The clean boundary has 0.544 fΩ m² in r²SCAN. In r²SCAN and PBEsol and LAK this cell or the clean one lacks the second, refined self-consistent run, so their difference is less sure. In the transmission's longer slab r²SCAN leaves a force of 0.13 eV/Å on a relaxed atom.", "r²SCAN": -0.04, "PBEsol": -0.038, "LAK": -0.045}, {"member": "Ni at the (10-13)[1-210] symmetric tilt boundary of Ru (hcp), 2.25 per nm²", "note": "The clean boundary has 0.319 fΩ m² in r²SCAN. In r²SCAN and PBEsol and LAK this cell or the clean one lacks the second, refined self-consistent run, so their difference is less sure. In the transmission's longer slab r²SCAN leaves a force of 0.15 eV/Å on a relaxed atom.", "r²SCAN": 0.046, "PBEsol": 0.046, "LAK": 0.047}, {"member": "Ni at the (11-21)[1-100] symmetric tilt boundary of Ru (hcp), 2.39 per nm²", "note": "The clean boundary has 0.396 fΩ m² in r²SCAN. In r²SCAN and PBEsol and LAK this cell or the clean one lacks the second, refined self-consistent run, so their difference is less sure.", "r²SCAN": 0.061, "PBEsol": 0.062, "LAK": 0.059}, {"member": "Ni at the (11-22)[1-100] symmetric tilt boundary of Ru (hcp), 4.23 per nm²", "note": "The clean boundary has 0.392 fΩ m² in r²SCAN. In r²SCAN and PBEsol and LAK this cell or the clean one lacks the second, refined self-consistent run, so their difference is less sure.", "r²SCAN": 0.109, "PBEsol": 0.11, "LAK": 0.108}, {"member": "Ni at the (11-23)[1-100] symmetric tilt boundary of Ru (hcp), 3.63 per nm²", "note": "The clean boundary has 0.649 fΩ m² in r²SCAN. From its start at the searched site the grains slid by 0.6 Å, and neighbours' distances changed by up to 0.7 Å. So the boundary has changed its form, and the added resistance includes that. In r²SCAN and PBEsol and LAK this cell or the clean one lacks the second, refined self-consistent run, so their difference is less sure. In the transmission's longer slab r²SCAN leaves a force of 0.13 eV/Å on a relaxed atom.", "r²SCAN": -0.03, "PBEsol": -0.026, "LAK": -0.034}, {"member": "Ni at the (11-24)[1-100] symmetric tilt boundary of Ru (hcp), 3.1 per nm²", "note": "The clean boundary has 0.743 fΩ m² in r²SCAN. In r²SCAN and PBEsol and LAK this cell or the clean one lacks the second, refined self-consistent run, so their difference is less sure. In the transmission's longer slab r²SCAN leaves a force of 0.17 eV/Å on a relaxed atom.", "r²SCAN": 0.015, "PBEsol": 0.017, "LAK": 0.013}, {"member": "Ni at the (20-21)[1-210] symmetric tilt boundary of Ru (hcp), 4.18 per nm²", "note": "The clean boundary has 0.466 fΩ m² in r²SCAN. In r²SCAN and PBEsol and LAK this cell or the clean one lacks the second, refined self-consistent run, so their difference is less sure. In the transmission's longer slab r²SCAN leaves a force of 0.16 eV/Å on a relaxed atom.", "r²SCAN": 0.235, "PBEsol": 0.235, "LAK": 0.237}, {"member": "Ni at the (21-31) twin boundary of Ru (hcp), 3.21 per nm²", "note": "The clean boundary has 0.767 fΩ m² in r²SCAN. In r²SCAN and PBEsol and LAK this cell or the clean one lacks the second, refined self-consistent run, so their difference is less sure.", "r²SCAN": 0.039, "PBEsol": 0.038, "LAK": 0.039}, {"member": "Ni at the Σ11 (113)[1-10] symmetric tilt boundary of Mo (bcc), 3.04 per nm²", "note": "The clean boundary has 0.858 fΩ m² in r²SCAN. In r²SCAN and PBEsol and LAK this cell or the clean one lacks the second, refined self-consistent run, so their difference is less sure. In the transmission's longer slab r²SCAN leaves a force of 0.16 eV/Å on a relaxed atom.", "r²SCAN": 0.194, "PBEsol": 0.164, "LAK": 0.242}, {"member": "Ni at the Σ11 (113)[1-10] symmetric tilt boundary of Rh (fcc), 2.78 per nm²", "r²SCAN": 0.049, "PBEsol": 0.035, "LDA": 0.035}, {"member": "Ni at the Σ11 (332)[1-10] symmetric tilt boundary of Mo (bcc), 4.3 per nm²", "note": "The clean boundary has 0.914 fΩ m² in r²SCAN. In r²SCAN and PBEsol and LAK this cell or the clean one lacks the second, refined self-consistent run, so their difference is less sure. In the transmission's longer slab r²SCAN leaves a force of 0.14 eV/Å on a relaxed atom.", "r²SCAN": -0.01, "PBEsol": -0.02, "LAK": -0.004}, {"member": "Ni at the Σ13 (431)[-111] symmetric tilt boundary of Mo (bcc), 3.95 per nm²", "note": "The clean boundary has 0.811 fΩ m² in r²SCAN. In r²SCAN and PBEsol and LAK this cell or the clean one lacks the second, refined self-consistent run, so their difference is less sure. In the transmission's longer slab r²SCAN leaves a force of 0.12 eV/Å on a relaxed atom.", "r²SCAN": 0.042, "PBEsol": 0.047, "LAK": 0.036}, {"member": "Ni at the Σ13 (510)[001] symmetric tilt boundary of Mo (bcc), 3.95 per nm²", "note": "The clean boundary has 0.588 fΩ m² in r²SCAN. In r²SCAN and PBEsol and LAK this cell or the clean one lacks the second, refined self-consistent run, so their difference is less sure.", "r²SCAN": 0.028, "PBEsol": 0.033, "LAK": 0.022}, {"member": "Ni at the Σ17 (530)[001] symmetric tilt boundary of Mo (bcc), 3.46 per nm²", "note": "The clean boundary has 0.86 fΩ m² in r²SCAN. In r²SCAN and PBEsol and LAK this cell or the clean one lacks the second, refined self-consistent run, so their difference is less sure.", "r²SCAN": -0.079, "PBEsol": -0.065, "LAK": -0.107}, {"member": "Ni at the Σ19 (116)[1-10] symmetric tilt boundary of Mo (bcc), 3.27 per nm²", "note": "The clean boundary has 0.851 fΩ m² in r²SCAN. In r²SCAN and PBEsol and LAK this cell or the clean one lacks the second, refined self-consistent run, so their difference is less sure.", "r²SCAN": -0.104, "PBEsol": -0.107, "LAK": -0.105}, {"member": "Ni at the Σ3 (110) twist boundary of Mo (bcc), 2.37 per nm²", "note": "The clean boundary has 0.76 fΩ m² in r²SCAN. In r²SCAN and PBEsol and LAK this cell or the clean one lacks the second, refined self-consistent run, so their difference is less sure.", "r²SCAN": 0.088, "PBEsol": 0.079, "LAK": 0.091}, {"member": "Ni at the Σ3 (111)[1-10] symmetric tilt boundary of Al (fcc), 2.89 per nm²", "note": "The clean boundary has 0.136 fΩ m² in r²SCAN. In r²SCAN the guest hardly binds to this boundary, if at all, so it wouldn't gather there. Its site lies 0.0 Å from the plane. In r²SCAN and PBEsol and LAK this cell or the clean one lacks the second, refined self-consistent run, so their difference is less sure.", "r²SCAN": 0.077, "PBEsol": 0.077, "LAK": 0.082}, {"member": "Ni at the Σ3 (111)[1-10] symmetric tilt boundary of Mo (bcc), 2.91 per nm²", "note": "The clean boundary has 0.785 fΩ m² in r²SCAN.", "r²SCAN": 0.022, "PBEsol": 0.013, "LAK": 0.037}, {"member": "Ni at the Σ3 (111)[1-10] symmetric tilt boundary of Rh (fcc), 3.2 per nm²", "r²SCAN": 0.0909, "PBEsol": 0.0689, "LDA": 0.0695}, {"member": "Ni at the Σ3 (111)[1-10] symmetric tilt boundary of W (bcc), 2.87 per nm²", "note": "The clean boundary has 1.47 fΩ m² in r²SCAN. In r²SCAN and PBEsol and LAK and PBEsol+SOC this cell or the clean one lacks the second, refined self-consistent run, so their difference is less sure.", "r²SCAN": -0.42, "PBEsol": -0.42, "LAK": -0.46, "PBEsol+SOC": -0.31}, {"member": "Ni at the Σ3 (112)[1-10] symmetric tilt boundary of Al (fcc), 2.56 per nm²", "note": "The clean boundary has 0.339 fΩ m² in r²SCAN. From its start at the searched site the grains slid by 0.4 Å, and neighbours' distances changed by up to 0.4 Å. So the boundary has changed its form, and the added resistance includes that. In r²SCAN and PBEsol and LAK this cell or the clean one lacks the second, refined self-consistent run, so their difference is less sure.", "r²SCAN": 0.142, "PBEsol": 0.127, "LAK": 0.147}, {"member": "Ni at the Σ3 (112)[1-10] symmetric tilt boundary of Mo (bcc), 2.74 per nm²", "note": "The clean boundary has 0.66 fΩ m² in r²SCAN. In r²SCAN and PBEsol and LAK this cell or the clean one lacks the second, refined self-consistent run, so their difference is less sure. In the transmission's longer slab r²SCAN leaves a force of 0.11 eV/Å on a relaxed atom.", "r²SCAN": 0.104, "PBEsol": 0.098, "LAK": 0.119}, {"member": "Ni at the Σ3 (112)[1-10] symmetric tilt boundary of Rh (fcc), 2.83 per nm²", "r²SCAN": 0.052, "PBEsol": 0.026, "LDA": 0.026}, {"member": "Ni at the Σ5 (001) twist boundary of Mo (bcc), 2.01 per nm²", "note": "The clean boundary has 1.12 fΩ m² in r²SCAN. In r²SCAN and PBEsol and LAK this cell or the clean one lacks the second, refined self-consistent run, so their difference is less sure. In the transmission's longer slab r²SCAN leaves a force of 0.11 eV/Å on a relaxed atom.", "r²SCAN": -0.08, "PBEsol": -0.08, "LAK": -0.08}, {"member": "Ni at the Σ5 (001) twist boundary of Rh (fcc), 2.77 per nm²", "r²SCAN": 0.06, "PBEsol": 0.041, "LDA": 0.042}, {"member": "Ni at the Σ5 (210)[001] symmetric tilt boundary of Al (fcc), 2.8 per nm²", "note": "The clean boundary has 0.437 fΩ m² in r²SCAN. In r²SCAN and PBEsol and LAK this cell or the clean one lacks the second, refined self-consistent run, so their difference is less sure.", "r²SCAN": 0.04, "PBEsol": 0.047, "LAK": 0.043}, {"member": "Ni at the Σ5 (210)[001] symmetric tilt boundary of Mo (bcc), 1.13 per nm²", "note": "The clean boundary has 0.946 fΩ m² in r²SCAN. In r²SCAN and PBEsol and LAK this cell or the clean one lacks the second, refined self-consistent run, so their difference is less sure.", "r²SCAN": -0.038, "PBEsol": -0.04, "LAK": -0.03}, {"member": "Ni at the Σ5 (210)[001] symmetric tilt boundary of Rh (fcc), 3.1 per nm²", "r²SCAN": 0.109, "PBEsol": 0.098, "LDA": 0.099}, {"member": "Ni at the Σ5 (310)[001] symmetric tilt boundary of Al (fcc), 3.96 per nm²", "note": "The clean boundary has 0.345 fΩ m² in r²SCAN. In r²SCAN and PBEsol and LAK this cell or the clean one lacks the second, refined self-consistent run, so their difference is less sure.", "r²SCAN": 0.096, "PBEsol": 0.099, "LAK": 0.097}, {"member": "Ni at the Σ5 (310)[001] symmetric tilt boundary of Mo (bcc), 3.19 per nm²", "note": "The clean boundary has 0.666 fΩ m² in r²SCAN. From its start at the searched site the grains slid by 0.5 Å, and neighbours' distances changed by up to 0.4 Å. So the boundary has changed its form, and the added resistance includes that.", "r²SCAN": 0.185, "PBEsol": 0.19, "LAK": 0.182}, {"member": "Ni at the Σ5 (310)[001] symmetric tilt boundary of Rh (fcc), 4.38 per nm²", "r²SCAN": 0.01, "PBEsol": -0.04, "LDA": -0.04}, {"member": "Ni at the Σ7 (0001) twist boundary of Ru (hcp), 2.26 per nm²", "note": "The clean boundary has 0.627 fΩ m² in r²SCAN. From its start at the searched site the grains slid by 0.6 Å, and neighbours' distances changed by up to 0.6 Å. So the boundary has changed its form, and the added resistance includes that. In r²SCAN and PBEsol and LAK this cell or the clean one lacks the second, refined self-consistent run, so their difference is less sure.", "r²SCAN": 0.007, "PBEsol": 0.009, "LAK": 0.006}, {"member": "Ni at the Σ7 (21-30)[0001] symmetric tilt boundary of Ru (hcp), 3.28 per nm²", "note": "The clean boundary has 0.576 fΩ m² in r²SCAN. From its start at the searched site the grains slid by 0.4 Å, and neighbours' distances changed by up to 0.4 Å. So the boundary has changed its form, and the added resistance includes that. In r²SCAN and PBEsol and LAK this cell or the clean one lacks the second, refined self-consistent run, so their difference is less sure.", "r²SCAN": -0.012, "PBEsol": -0.017, "LAK": -0.008}, {"member": "Ni at the Σ7 (321)[-111] symmetric tilt boundary of Mo (bcc), 2.69 per nm²", "note": "The clean boundary has 0.767 fΩ m² in r²SCAN. In r²SCAN and PBEsol and LAK this cell or the clean one lacks the second, refined self-consistent run, so their difference is less sure. In the transmission's longer slab r²SCAN leaves a force of 0.12 eV/Å on a relaxed atom.", "r²SCAN": 0.175, "PBEsol": 0.166, "LAK": 0.183}, {"member": "Ni at the Σ7 (321)[-111] symmetric tilt boundary of Rh (fcc), 3.7 per nm²", "r²SCAN": -0.043, "PBEsol": -0.048, "LDA": -0.049}, {"member": "Ni at the Σ7 (321)[-111] symmetric tilt boundary of W (bcc), 2.66 per nm²", "note": "The clean boundary has 1.17 fΩ m² in r²SCAN. From its start at the searched site the grains slid by 0.4 Å, and neighbours' distances changed by up to 0.3 Å. So the boundary has changed its form, and the added resistance includes that. In r²SCAN and PBEsol and LAK and PBEsol+SOC this cell or the clean one lacks the second, refined self-consistent run, so their difference is less sure. In the transmission's longer slab r²SCAN leaves a force of 0.10 eV/Å on a relaxed atom.", "r²SCAN": 0.24, "PBEsol": 0.22, "LAK": 0.31, "PBEsol+SOC": 0.27}, {"member": "Ni at the Σ9 (114)[1-10] symmetric tilt boundary of Mo (bcc), 2.37 per nm²", "note": "The clean boundary has 0.891 fΩ m² in r²SCAN. In LAK: the program didn't reach its target for the k-points.", "r²SCAN": -0.009, "PBEsol": 0.01, "LAK": -0.026}, {"member": "Ni at the Σ9 (114)[1-10] symmetric tilt boundary of Rh (fcc), 3.26 per nm²", "r²SCAN": 0.021, "PBEsol": 0.003, "LDA": 0.003}, {"member": "Ni at the Σ9 (114)[1-10] symmetric tilt boundary of W (bcc), 2.35 per nm²", "note": "The clean boundary has 1.32 fΩ m² in r²SCAN. The methods differ by more than twofold on what the guest adds, so its size is unsettled. In r²SCAN and PBEsol and LAK and PBEsol+SOC this cell or the clean one lacks the second, refined self-consistent run, so their difference is less sure. In the transmission's longer slab r²SCAN leaves a force of 0.11 eV/Å on a relaxed atom.", "r²SCAN": 0.07, "PBEsol": 0.1, "LAK": 0.01, "PBEsol+SOC": -0.07}, {"member": "Ni at the Σ9 (221)[1-10] symmetric tilt boundary of Mo (bcc), 3.36 per nm²", "note": "The clean boundary has 0.894 fΩ m² in r²SCAN. In r²SCAN and PBEsol and LAK this cell or the clean one lacks the second, refined self-consistent run, so their difference is less sure.", "r²SCAN": 0.058, "PBEsol": 0.053, "LAK": 0.073}, {"member": "Ni at the Σ9 (221)[1-10] symmetric tilt boundary of Rh (fcc), 2.31 per nm²", "r²SCAN": 0.051, "PBEsol": 0.042, "LDA": 0.042}, {"member": "Ni in place of Al at the (101)[010] symmetric tilt boundary of CuAl2 (θ phase), 4.34 per nm²", "note": "The clean boundary has 0.669 fΩ m² in r²SCAN. The methods differ by more than twofold on what the guest adds, so its size is unsettled. In r²SCAN and PBEsol and LAK this cell or the clean one lacks the second, refined self-consistent run, so their difference is less sure.", "r²SCAN": 0.03, "PBEsol": -0.021, "LAK": 0.06}, {"member": "Ni in place of Al at the (112)[1-10] symmetric tilt boundary of CuAl2 (θ phase), 1.21 per nm²", "note": "The clean boundary has 0.588 fΩ m² in r²SCAN. Its disturbed atoms lie in separate layers, or spread over more than 9 Å, so it may include a fault beside the named boundary, and its values are those of the whole. Few or none of the search's random starts led straight to this form, so a lower one may well exist. In r²SCAN and PBEsol and LAK this cell or the clean one lacks the second, refined self-consistent run, so their difference is less sure.", "r²SCAN": 0.106, "PBEsol": 0.091, "LAK": 0.114}, {"member": "Ni in place of Al at the (211) twin boundary of CuAl2 (θ phase), 2.71 per nm²", "note": "The clean boundary has 0.914 fΩ m² in r²SCAN. Its disturbed atoms lie in separate layers, or spread over more than 9 Å, so it may include a fault beside the named boundary, and its values are those of the whole. In r²SCAN and PBEsol and LAK this cell or the clean one lacks the second, refined self-consistent run, so their difference is less sure.", "r²SCAN": 0.153, "PBEsol": 0.144, "LAK": 0.151}, {"member": "Ni in place of Al at the Σ3 (111)[1-10] symmetric tilt boundary of NiAl (CsCl type), 3.52 per nm²", "note": "The clean boundary has 0.7 fΩ m² in r²SCAN. In r²SCAN and PBEsol and LAK this cell or the clean one lacks the second, refined self-consistent run, so their difference is less sure.", "r²SCAN": 0.367, "PBEsol": 0.354, "LAK": 0.401}, {"member": "Ni in place of Al at the Σ3 (111)[1-10] symmetric tilt boundary of RuAl (CsCl type), 3.24 per nm²", "r²SCAN": 0.5, "PBEsol": 0.37, "LDA": 0.37}, {"member": "Ni in place of Al at the Σ3 (112)[1-10] symmetric tilt boundary of Al3Sc (L12), 1.22 per nm²", "note": "The clean boundary has 1.78 fΩ m² in r²SCAN. In r²SCAN and PBEsol and LAK this cell or the clean one lacks the second, refined self-consistent run, so their difference is less sure. In the transmission's longer slab r²SCAN leaves a force of 0.10 eV/Å on a relaxed atom.", "r²SCAN": 0.31, "PBEsol": 0.32, "LAK": 0.32}, {"member": "Ni in place of Al at the Σ3 (112)[1-10] symmetric tilt boundary of NiAl (CsCl type), 2.49 per nm²", "note": "The clean boundary has 0.291 fΩ m² in r²SCAN. In r²SCAN and PBEsol and LAK this cell or the clean one lacks the second, refined self-consistent run, so their difference is less sure.", "r²SCAN": 0.073, "PBEsol": 0.071, "LAK": 0.077}, {"member": "Ni in place of Al at the Σ3 (112)[1-10] symmetric tilt boundary of RuAl (CsCl type), 2.29 per nm²", "note": "The clean boundary has 0.655 fΩ m² in r²SCAN. The dilute search set a lower form aside, since the host changed in it or the guest left. In r²SCAN and PBEsol and LAK this cell or the clean one lacks the second, refined self-consistent run, so their difference is less sure.", "r²SCAN": 0.264, "PBEsol": 0.248, "LAK": 0.284}, {"member": "Ni in place of Al at the Σ5 (210)[001] symmetric tilt boundary of Al3Sc (L12), 2.68 per nm²", "note": "The clean boundary has 1.54 fΩ m² in r²SCAN. In r²SCAN and PBEsol and LAK this cell or the clean one lacks the second, refined self-consistent run, so their difference is less sure.", "r²SCAN": 0.92, "PBEsol": 0.88, "LAK": 0.97}, {"member": "Ni in place of Al at the Σ5 (210)[001] symmetric tilt boundary of NiAl (CsCl type), 2.73 per nm²", "note": "The clean boundary has 0.817 fΩ m² in r²SCAN. In r²SCAN and PBEsol and LAK this cell or the clean one lacks the second, refined self-consistent run, so their difference is less sure.", "r²SCAN": 0.172, "PBEsol": 0.179, "LAK": 0.181}, {"member": "Ni in place of Al at the Σ5 (310)[001] symmetric tilt boundary of Al3Sc (L12), 1.89 per nm²", "note": "The clean boundary has 1.79 fΩ m² in r²SCAN. In r²SCAN and PBEsol and LAK this cell or the clean one lacks the second, refined self-consistent run, so their difference is less sure.", "r²SCAN": 0.16, "PBEsol": 0.16, "LAK": 0.17}, {"member": "Ni in place of Al at the Σ5 (310)[001] symmetric tilt boundary of CuAl2 (θ phase), 2.2 per nm²", "note": "The clean boundary has 0.502 fΩ m² in r²SCAN. Its disturbed atoms lie in separate layers, or spread over more than 9 Å, so it may include a fault beside the named boundary, and its values are those of the whole. In r²SCAN and PBEsol and LAK this cell or the clean one lacks the second, refined self-consistent run, so their difference is less sure.", "r²SCAN": 0.095, "PBEsol": 0.115, "LAK": 0.097}, {"member": "Ni in place of Al at the Σ5 (310)[001] symmetric tilt boundary of NiAl (CsCl type), 3.86 per nm²", "note": "The clean boundary has 0.575 fΩ m² in r²SCAN. In r²SCAN and PBEsol and LAK this cell or the clean one lacks the second, refined self-consistent run, so their difference is less sure.", "r²SCAN": 0.022, "PBEsol": 0.037, "LAK": 0.006}, {"member": "Ni in place of Al at the Σ5 (310)[001] symmetric tilt boundary of RuAl (CsCl type), 3.55 per nm²", "r²SCAN": 0.15, "PBEsol": 0.08, "LDA": 0.08}, {"member": "Ni in place of Al at the Σ7 (321)[-111] symmetric tilt boundary of NiAl (CsCl type), 3.26 per nm²", "note": "The clean boundary has 0.739 fΩ m² in r²SCAN. In r²SCAN and PBEsol and LAK this cell or the clean one lacks the second, refined self-consistent run, so their difference is less sure.", "r²SCAN": 0.056, "PBEsol": 0.059, "LAK": 0.051}, {"member": "Ni in place of Al at the Σ7 (321)[-111] symmetric tilt boundary of RuAl (CsCl type), 3.0 per nm²", "note": "The clean boundary has 1.12 fΩ m² in r²SCAN. In r²SCAN and PBEsol and LAK this cell or the clean one lacks the second, refined self-consistent run, so their difference is less sure.", "r²SCAN": 0.21, "PBEsol": 0.18, "LAK": 0.24}, {"member": "Ni in place of Al at the Σ9 (221)[1-10] symmetric tilt boundary of NiAl (CsCl type), 4.06 per nm²", "note": "The clean boundary has 1.11 fΩ m² in r²SCAN. Few or none of the search's random starts led straight to this form, so a lower one may well exist. In r²SCAN and PBEsol and LAK this cell or the clean one lacks the second, refined self-consistent run, so their difference is less sure.", "r²SCAN": 0.09, "PBEsol": 0.1, "LAK": 0.09}, {"member": "Ni in place of Al at the Σ9 (221)[1-10] symmetric tilt boundary of RuAl (CsCl type), 3.75 per nm²", "note": "The clean boundary has 0.85 fΩ m² in r²SCAN. In r²SCAN and PBEsol and LAK this cell or the clean one lacks the second, refined self-consistent run, so their difference is less sure.", "r²SCAN": 0.446, "PBEsol": 0.38, "LAK": 0.537}, {"member": "Ni in place of Co at the Σ11 (113)[1-10] symmetric tilt boundary of CoSi2 (fluorite), 2.13 per nm²", "note": "The clean boundary has 1.99 fΩ m² in r²SCAN. In r²SCAN the guest hardly binds to this boundary, if at all, so it wouldn't gather there. Its site lies 3.6 Å from the plane, inside a grain. In r²SCAN and PBEsol and LAK this cell or the clean one lacks the second, refined self-consistent run, so their difference is less sure.", "r²SCAN": 0.22, "PBEsol": 0.19, "LAK": 0.24}, {"member": "Ni in place of Co at the Σ5 (310)[001] symmetric tilt boundary of CoSi2 (fluorite), 1.12 per nm²", "note": "The clean boundary has 2.35 fΩ m² in r²SCAN. Few or none of the search's random starts led straight to this form, so a lower one may well exist. In r²SCAN and PBEsol and LAK this cell or the clean one lacks the second, refined self-consistent run, so their difference is less sure.", "r²SCAN": 0.06, "PBEsol": 0.06, "LAK": 0.06}, {"member": "Ni in place of Cu at the (101)[010] symmetric tilt boundary of CuAl2 (θ phase), 4.34 per nm²", "note": "The clean boundary has 0.669 fΩ m² in r²SCAN. In r²SCAN and PBEsol and LAK this cell or the clean one lacks the second, refined self-consistent run, so their difference is less sure.", "r²SCAN": 0.087, "PBEsol": 0.071, "LAK": 0.098}, {"member": "Ni in place of Cu at the (112)[1-10] symmetric tilt boundary of CuAl2 (θ phase), 1.21 per nm²", "note": "The clean boundary has 0.588 fΩ m² in r²SCAN. Its disturbed atoms lie in separate layers, or spread over more than 9 Å, so it may include a fault beside the named boundary, and its values are those of the whole. Few or none of the search's random starts led straight to this form, so a lower one may well exist. In r²SCAN and PBEsol and LAK this cell or the clean one lacks the second, refined self-consistent run, so their difference is less sure.", "r²SCAN": 0.016, "PBEsol": 0.014, "LAK": 0.018}, {"member": "Ni in place of Cu at the (211) twin boundary of CuAl2 (θ phase), 2.71 per nm²", "note": "The clean boundary has 0.914 fΩ m² in r²SCAN. Its disturbed atoms lie in separate layers, or spread over more than 9 Å, so it may include a fault beside the named boundary, and its values are those of the whole. In r²SCAN and PBEsol and LAK this cell or the clean one lacks the second, refined self-consistent run, so their difference is less sure.", "r²SCAN": 0.029, "PBEsol": 0.025, "LAK": 0.027}, {"member": "Ni in place of Cu at the Σ5 (310)[001] symmetric tilt boundary of CuAl2 (θ phase), 2.2 per nm²", "note": "The clean boundary has 0.502 fΩ m² in r²SCAN. Its disturbed atoms lie in separate layers, or spread over more than 9 Å, so it may include a fault beside the named boundary, and its values are those of the whole. In r²SCAN and PBEsol and LAK this cell or the clean one lacks the second, refined self-consistent run, so their difference is less sure.", "r²SCAN": 0.023, "PBEsol": 0.024, "LAK": 0.025}, {"member": "Ni in place of Mo at the (112)[1-10] symmetric tilt boundary of MoSi2 (C11b), 2.44 per nm²", "note": "The clean boundary has 14.8 fΩ m² in r²SCAN. In r²SCAN and PBEsol and LAK this cell or the clean one lacks the second, refined self-consistent run, so their difference is less sure. That matters more in this crystal. In the transmission's longer slab r²SCAN leaves a force of 0.11 eV/Å on a relaxed atom. In r²SCAN, PBEsol and LAK: a crystal has few channels. ", "r²SCAN": 18.4, "PBEsol": 14.4, "LAK": 23.1}, {"member": "Ni in place of Ru at the Σ3 (111)[1-10] symmetric tilt boundary of RuAl (CsCl type), 3.24 per nm²", "note": "The clean boundary has 1.5 fΩ m² in r²SCAN. In r²SCAN the guest hardly binds to this boundary, if at all, so it wouldn't gather there. Its site lies 1.2 Å from the plane. In r²SCAN and PBEsol and LAK this cell or the clean one lacks the second, refined self-consistent run, so their difference is less sure.", "r²SCAN": -0.32, "PBEsol": -0.34, "LAK": -0.27}, {"member": "Ni in place of Ru at the Σ3 (112)[1-10] symmetric tilt boundary of RuAl (CsCl type), 2.29 per nm²", "note": "The clean boundary has 0.655 fΩ m² in r²SCAN. In r²SCAN the guest hardly binds to this boundary, if at all, so it wouldn't gather there. Its site lies 1.3 Å from the plane. In r²SCAN and PBEsol and LAK this cell or the clean one lacks the second, refined self-consistent run, so their difference is less sure.", "r²SCAN": 0.198, "PBEsol": 0.21, "LAK": 0.184}, {"member": "Ni in place of Ru at the Σ5 (210)[001] symmetric tilt boundary of RuAl (CsCl type), 2.51 per nm²", "note": "The clean boundary has 1.81 fΩ m² in r²SCAN. In r²SCAN the guest hardly binds to this boundary, if at all, so it wouldn't gather there. Its site lies 1.6 Å from the plane. In r²SCAN and PBEsol and LAK this cell or the clean one lacks the second, refined self-consistent run, so their difference is less sure. In the transmission's longer slab r²SCAN leaves a force of 0.16 eV/Å on a relaxed atom.", "r²SCAN": 0.37, "PBEsol": 0.34, "LAK": 0.42}, {"member": "Ni in place of Ru at the Σ5 (310)[001] symmetric tilt boundary of RuAl (CsCl type), 3.55 per nm²", "note": "The clean boundary has 2.39 fΩ m² in r²SCAN. In r²SCAN the guest hardly binds to this boundary, if at all, so it wouldn't gather there. Its site lies 3.3 Å from the plane, inside a grain. In r²SCAN and PBEsol and LAK this cell or the clean one lacks the second, refined self-consistent run, so their difference is less sure. In the transmission's longer slab r²SCAN leaves a force of 0.11 eV/Å on a relaxed atom.", "r²SCAN": 0.08, "PBEsol": 0.09, "LAK": 0.08}, {"member": "Ni in place of Ru at the Σ7 (321)[-111] symmetric tilt boundary of RuAl (CsCl type), 3.0 per nm²", "note": "The clean boundary has 1.12 fΩ m² in r²SCAN. In r²SCAN and PBEsol and LAK this cell or the clean one lacks the second, refined self-consistent run, so their difference is less sure.", "r²SCAN": -0.22, "PBEsol": -0.2, "LAK": -0.24}, {"member": "Ni in place of Ru at the Σ9 (221)[1-10] symmetric tilt boundary of RuAl (CsCl type), 3.75 per nm²", "note": "The clean boundary has 0.85 fΩ m² in r²SCAN. In r²SCAN the guest hardly binds to this boundary, if at all, so it wouldn't gather there. Its site lies 2.2 Å from the plane. In r²SCAN and PBEsol and LAK this cell or the clean one lacks the second, refined self-consistent run, so their difference is less sure.", "r²SCAN": 0.425, "PBEsol": 0.424, "LAK": 0.423}, {"member": "Ni in place of Sc at the Σ3 (112)[1-10] symmetric tilt boundary of Al3Sc (L12), 1.22 per nm²", "note": "The clean boundary has 1.78 fΩ m² in r²SCAN. In r²SCAN and PBEsol and LAK this cell or the clean one lacks the second, refined self-consistent run, so their difference is less sure. In the transmission's longer slab r²SCAN leaves a force of 0.10 eV/Å on a relaxed atom.", "r²SCAN": 0.23, "PBEsol": 0.26, "LAK": 0.24}, {"member": "Ni in place of Sc at the Σ5 (210)[001] symmetric tilt boundary of Al3Sc (L12), 2.68 per nm²", "note": "The clean boundary has 1.54 fΩ m² in r²SCAN. In r²SCAN and PBEsol and LAK this cell or the clean one lacks the second, refined self-consistent run, so their difference is less sure.", "r²SCAN": 0.9, "PBEsol": 0.89, "LAK": 0.92}, {"member": "Ni in place of Sc at the Σ5 (310)[001] symmetric tilt boundary of Al3Sc (L12), 1.89 per nm²", "note": "The clean boundary has 1.79 fΩ m² in r²SCAN. In r²SCAN and PBEsol and LAK this cell or the clean one lacks the second, refined self-consistent run, so their difference is less sure.", "r²SCAN": 0.42, "PBEsol": 0.39, "LAK": 0.42}, {"member": "Ni in place of Si at the (011) twin boundary of NiSi (MnP type), 3.01 per nm²", "note": "The clean boundary has 1.84 fΩ m² in r²SCAN. In r²SCAN the guest hardly binds to this boundary, if at all, so it wouldn't gather there. Its site lies 2.0 Å from the plane. From its start at the searched site the grains slid by 0.4 Å, and neighbours' distances changed by up to 0.4 Å. So the boundary has changed its form, and the added resistance includes that. In r²SCAN and PBEsol and LAK this cell or the clean one lacks the second, refined self-consistent run, so their difference is less sure.", "r²SCAN": 0.82, "PBEsol": 0.77, "LAK": 0.87}, {"member": "Ni in place of Si at the (011) twin boundary of TiSi2 (C54), 3.53 per nm²", "note": "The clean boundary has 0.826 fΩ m² in r²SCAN. In r²SCAN and PBEsol and LAK this cell or the clean one lacks the second, refined self-consistent run, so their difference is less sure.", "r²SCAN": 1.13, "PBEsol": 1.13, "LAK": 1.13}, {"member": "Ni in place of Si at the (101) twin boundary of NiSi (MnP type), 1.98 per nm²", "note": "The clean boundary has 1.67 fΩ m² in r²SCAN. Few or none of the search's random starts led straight to this form, so a lower one may well exist. In r²SCAN and PBEsol and LAK this cell or the clean one lacks the second, refined self-consistent run, so their difference is less sure.", "r²SCAN": 1.09, "PBEsol": 1.04, "LAK": 1.1}, {"member": "Ni in place of Si at the (110) twin boundary of NiSi (MnP type), 2.94 per nm²", "note": "The clean boundary has 1.17 fΩ m² in r²SCAN. In r²SCAN and PBEsol and LAK this cell or the clean one lacks the second, refined self-consistent run, so their difference is less sure.", "r²SCAN": 0.39, "PBEsol": 0.37, "LAK": 0.42}, {"member": "Ni in place of Si at the (111) twin boundary of NiSi (MnP type), 0.88 per nm²", "note": "The clean boundary has 1.55 fΩ m² in r²SCAN. In r²SCAN and PBEsol and LAK this cell or the clean one lacks the second, refined self-consistent run, so their difference is less sure.", "r²SCAN": 0.0, "PBEsol": 0.03, "LAK": -0.04}, {"member": "Ni in place of Si at the (112)[1-10] symmetric tilt boundary of MoSi2 (C11b), 1.22 per nm²", "note": "The clean boundary has 14.8 fΩ m² in r²SCAN. In r²SCAN and PBEsol and LAK this cell or the clean one lacks the second, refined self-consistent run, so their difference is less sure. That matters more in this crystal. In the transmission's longer slab r²SCAN leaves a force of 0.11 eV/Å on a relaxed atom. In r²SCAN, PBEsol and LAK: a crystal has few channels. ", "r²SCAN": 32.1, "PBEsol": 20.8, "LAK": 47.4}, {"member": "Ni in place of Si at the (113) twin boundary of TiSi2 (C54), 2.79 per nm²", "note": "The clean boundary has 1.67 fΩ m² in r²SCAN. From its start at the searched site the grains slid by 0.8 Å, and neighbours' distances changed by up to 0.8 Å. So the boundary has changed its form, and the added resistance includes that. In r²SCAN and PBEsol and LAK this cell or the clean one lacks the second, refined self-consistent run, so their difference is less sure.", "r²SCAN": -0.06, "PBEsol": -0.08, "LAK": -0.05}, {"member": "Ni in place of Si at the (131) twin boundary of TiSi2 (C54), 2.74 per nm²", "note": "The clean boundary has 1.94 fΩ m² in r²SCAN. In r²SCAN and PBEsol and LAK this cell or the clean one lacks the second, refined self-consistent run, so their difference is less sure.", "r²SCAN": 0.01, "PBEsol": 0.01, "LAK": 0.03}, {"member": "Ni in place of Si at the Σ11 (113)[1-10] symmetric tilt boundary of CoSi2 (fluorite), 2.13 per nm²", "note": "The clean boundary has 1.99 fΩ m² in r²SCAN. In r²SCAN and PBEsol and LAK this cell or the clean one lacks the second, refined self-consistent run, so their difference is less sure.", "r²SCAN": -0.5, "PBEsol": -0.42, "LAK": -0.57}, {"member": "Ni in place of Si at the Σ5 (310)[001] symmetric tilt boundary of CoSi2 (fluorite), 1.12 per nm²", "note": "The clean boundary has 2.35 fΩ m² in r²SCAN. Few or none of the search's random starts led straight to this form, so a lower one may well exist. In r²SCAN and PBEsol and LAK this cell or the clean one lacks the second, refined self-consistent run, so their difference is less sure.", "r²SCAN": -0.16, "PBEsol": -0.12, "LAK": -0.21}, {"member": "Ni in place of Ti at the (011) twin boundary of TiSi2 (C54), 3.53 per nm²", "note": "The clean boundary has 0.826 fΩ m² in r²SCAN. In r²SCAN and PBEsol and LAK this cell or the clean one lacks the second, refined self-consistent run, so their difference is less sure.", "r²SCAN": 1.47, "PBEsol": 1.53, "LAK": 1.43}, {"member": "Ni in place of Ti at the (113) twin boundary of TiSi2 (C54), 2.79 per nm²", "note": "The clean boundary has 1.67 fΩ m² in r²SCAN. From its start at the searched site the grains slid by 0.4 Å, and neighbours' distances changed by up to 0.3 Å. So the boundary has changed its form, and the added resistance includes that. In r²SCAN and PBEsol and LAK this cell or the clean one lacks the second, refined self-consistent run, so their difference is less sure.", "r²SCAN": 0.05, "PBEsol": 0.06, "LAK": 0.06}, {"member": "Ni in place of Ti at the (131) twin boundary of TiSi2 (C54), 2.74 per nm²", "note": "The clean boundary has 1.94 fΩ m² in r²SCAN. In r²SCAN and PBEsol and LAK this cell or the clean one lacks the second, refined self-consistent run, so their difference is less sure.", "r²SCAN": 0.34, "PBEsol": 0.38, "LAK": 0.33}], "agreement": {"margin": 0.004, "PBEsol against r²SCAN": {"on_each_member's_sign": {"agree": 102, "disagree": 3, "too_close_to_tell": 2}, "on_each_pair's_order": {"agree": 5316, "disagree": 110, "too_close_to_tell": 245}, "mean_difference": -0.148, "mean_absolute_difference_as_percent_of_the_mean_size": 24.6, "mean_absolute_difference_in_changes_between_members_as_percent_of_their_mean_size": 26.3}, "LAK against r²SCAN": {"on_each_member's_sign": {"agree": 94, "disagree": 0, "too_close_to_tell": 2}, "on_each_pair's_order": {"agree": 4330, "disagree": 64, "too_close_to_tell": 166}, "mean_difference": 0.212, "mean_absolute_difference_as_percent_of_the_mean_size": 31.5, "mean_absolute_difference_in_changes_between_members_as_percent_of_their_mean_size": 33.9}, "LDA against r²SCAN": {"on_each_member's_sign": {"agree": 9, "disagree": 1, "too_close_to_tell": 1}, "on_each_pair's_order": {"agree": 50, "disagree": 1, "too_close_to_tell": 4}, "mean_difference": -0.0339, "mean_absolute_difference_as_percent_of_the_mean_size": 32.8, "mean_absolute_difference_in_changes_between_members_as_percent_of_their_mean_size": 27.8}, "PBEsol+SOC against r²SCAN": {"on_each_member's_sign": {"agree": 2, "disagree": 1}, "on_each_pair's_order": {"agree": 3, "disagree": 0}, "mean_difference": 0.0, "mean_absolute_difference_as_percent_of_the_mean_size": 38.4, "mean_absolute_difference_in_changes_between_members_as_percent_of_their_mean_size": 37.9}}}, {"quantity": "the added resistance, in % of the clean boundary's", "methods_and_checks": [{"for": ["Ni at the Σ11 (113)[1-10] symmetric tilt boundary of Cu (fcc), 3.14 per nm²", "Ni at the Σ11 (332)[1-10] symmetric tilt boundary of Cu (fcc), 3.34 per nm²", "Ni at the Σ13 (320)[001] symmetric tilt boundary of Cu (fcc), 4.34 per nm²", "Ni at the Σ13 (431)[-111] symmetric tilt boundary of Cu (fcc), 3.07 per nm²", "Ni at the Σ13 (510)[001] symmetric tilt boundary of Cu (fcc), 3.07 per nm²", "Ni at the Σ17 (410)[001] symmetric tilt boundary of Cu (fcc), 3.79 per nm²", "Ni at the Σ19 (331)[1-10] symmetric tilt boundary of Cu (fcc), 3.59 per nm²", "Ni at the Σ27 (115)[1-10] symmetric tilt boundary of Cu (fcc), 3.01 per nm²", "Ni at the Σ3 (111)[1-10] symmetric tilt boundary of Cu (fcc), 3.01 per nm²", "Ni at the Σ3 (112)[1-10] symmetric tilt boundary of Cu (fcc), 3.19 per nm²", "Ni at the Σ5 (001) twist boundary of Cu (fcc), 3.13 per nm²", "Ni at the Σ5 (210)[001] symmetric tilt boundary of Cu (fcc), 3.5 per nm²", "Ni at the Σ5 (310)[001] symmetric tilt boundary of Cu (fcc), 2.47 per nm²", "Ni at the Σ7 (111) twist boundary of Cu (fcc), 2.58 per nm²", "Ni at the Σ7 (321)[-111] symmetric tilt boundary of Cu (fcc), 4.18 per nm²", "Ni at the Σ9 (111)/(-1-15)[1-10] asymmetric tilt boundary of Cu (fcc), 1.0 per nm²", "Ni at the Σ9 (114)[1-10] symmetric tilt boundary of Cu (fcc), 3.69 per nm²", "Ni at the Σ9 (221)[1-10] symmetric tilt boundary of Cu (fcc), 2.61 per nm²", "Ni at the (10-11)[1-210] symmetric tilt boundary of Ru (hcp), 2.53 per nm²", "Ni at the (10-12)[1-210] symmetric tilt boundary of Ru (hcp), 2.92 per nm²", "Ni at the (10-13)[1-210] symmetric tilt boundary of Ru (hcp), 2.25 per nm²", "Ni at the (11-21)[1-100] symmetric tilt boundary of Ru (hcp), 2.39 per nm²", "Ni at the (11-22)[1-100] symmetric tilt boundary of Ru (hcp), 4.23 per nm²", "Ni at the (11-23)[1-100] symmetric tilt boundary of Ru (hcp), 3.63 per nm²", "Ni at the (11-24)[1-100] symmetric tilt boundary of Ru (hcp), 3.1 per nm²", "Ni at the (20-21)[1-210] symmetric tilt boundary of Ru (hcp), 4.18 per nm²", "Ni at the (21-31) twin boundary of Ru (hcp), 3.21 per nm²", "Ni at the Σ11 (113)[1-10] symmetric tilt boundary of Mo (bcc), 3.04 per nm²", "Ni at the Σ11 (332)[1-10] symmetric tilt boundary of Mo (bcc), 4.3 per nm²", "Ni at the Σ13 (431)[-111] symmetric tilt boundary of Mo (bcc), 3.95 per nm²", "Ni at the Σ13 (510)[001] symmetric tilt boundary of Mo (bcc), 3.95 per nm²", "Ni at the Σ17 (530)[001] symmetric tilt boundary of Mo (bcc), 3.46 per nm²", "Ni at the Σ19 (116)[1-10] symmetric tilt boundary of Mo (bcc), 3.27 per nm²", "Ni at the Σ3 (110) twist boundary of Mo (bcc), 2.37 per nm²", "Ni at the Σ3 (111)[1-10] symmetric tilt boundary of Al (fcc), 2.89 per nm²", "Ni at the Σ3 (111)[1-10] symmetric tilt boundary of Mo (bcc), 2.91 per nm²", "Ni at the Σ3 (112)[1-10] symmetric tilt boundary of Al (fcc), 2.56 per nm²", "Ni at the Σ3 (112)[1-10] symmetric tilt boundary of Mo (bcc), 2.74 per nm²", "Ni at the Σ5 (001) twist boundary of Mo (bcc), 2.01 per nm²", "Ni at the Σ5 (210)[001] symmetric tilt boundary of Al (fcc), 2.8 per nm²", "Ni at the Σ5 (210)[001] symmetric tilt boundary of Mo (bcc), 1.13 per nm²", "Ni at the Σ5 (310)[001] symmetric tilt boundary of Al (fcc), 3.96 per nm²", "Ni at the Σ5 (310)[001] symmetric tilt boundary of Mo (bcc), 3.19 per nm²", "Ni at the Σ7 (0001) twist boundary of Ru (hcp), 2.26 per nm²", "Ni at the Σ7 (21-30)[0001] symmetric tilt boundary of Ru (hcp), 3.28 per nm²", "Ni at the Σ7 (321)[-111] symmetric tilt boundary of Mo (bcc), 2.69 per nm²", "Ni at the Σ9 (114)[1-10] symmetric tilt boundary of Mo (bcc), 2.37 per nm²", "Ni at the Σ9 (221)[1-10] symmetric tilt boundary of Mo (bcc), 3.36 per nm²", "Ni in place of Al at the (101)[010] symmetric tilt boundary of CuAl2 (θ phase), 4.34 per nm²", "Ni in place of Al at the (112)[1-10] symmetric tilt boundary of CuAl2 (θ phase), 1.21 per nm²", "Ni in place of Al at the (211) twin boundary of CuAl2 (θ phase), 2.71 per nm²", "Ni in place of Al at the Σ3 (111)[1-10] symmetric tilt boundary of NiAl (CsCl type), 3.52 per nm²", "Ni in place of Al at the Σ3 (112)[1-10] symmetric tilt boundary of Al3Sc (L12), 1.22 per nm²", "Ni in place of Al at the Σ3 (112)[1-10] symmetric tilt boundary of NiAl (CsCl type), 2.49 per nm²", "Ni in place of Al at the Σ3 (112)[1-10] symmetric tilt boundary of RuAl (CsCl type), 2.29 per nm²", "Ni in place of Al at the Σ5 (210)[001] symmetric tilt boundary of Al3Sc (L12), 2.68 per nm²", "Ni in place of Al at the Σ5 (210)[001] symmetric tilt boundary of NiAl (CsCl type), 2.73 per nm²", "Ni in place of Al at the Σ5 (310)[001] symmetric tilt boundary of Al3Sc (L12), 1.89 per nm²", "Ni in place of Al at the Σ5 (310)[001] symmetric tilt boundary of CuAl2 (θ phase), 2.2 per nm²", "Ni in place of Al at the Σ5 (310)[001] symmetric tilt boundary of NiAl (CsCl type), 3.86 per nm²", "Ni in place of Al at the Σ7 (321)[-111] symmetric tilt boundary of NiAl (CsCl type), 3.26 per nm²", "Ni in place of Al at the Σ7 (321)[-111] symmetric tilt boundary of RuAl (CsCl type), 3.0 per nm²", "Ni in place of Al at the Σ9 (221)[1-10] symmetric tilt boundary of NiAl (CsCl type), 4.06 per nm²", "Ni in place of Al at the Σ9 (221)[1-10] symmetric tilt boundary of RuAl (CsCl type), 3.75 per nm²", "Ni in place of Co at the Σ11 (113)[1-10] symmetric tilt boundary of CoSi2 (fluorite), 2.13 per nm²", "Ni in place of Co at the Σ5 (310)[001] symmetric tilt boundary of CoSi2 (fluorite), 1.12 per nm²", "Ni in place of Cu at the (101)[010] symmetric tilt boundary of CuAl2 (θ phase), 4.34 per nm²", "Ni in place of Cu at the (112)[1-10] symmetric tilt boundary of CuAl2 (θ phase), 1.21 per nm²", "Ni in place of Cu at the (211) twin boundary of CuAl2 (θ phase), 2.71 per nm²", "Ni in place of Cu at the Σ5 (310)[001] symmetric tilt boundary of CuAl2 (θ phase), 2.2 per nm²", "Ni in place of Mo at the (112)[1-10] symmetric tilt boundary of MoSi2 (C11b), 2.44 per nm²", "Ni in place of Ru at the Σ3 (111)[1-10] symmetric tilt boundary of RuAl (CsCl type), 3.24 per nm²", "Ni in place of Ru at the Σ3 (112)[1-10] symmetric tilt boundary of RuAl (CsCl type), 2.29 per nm²", "Ni in place of Ru at the Σ5 (210)[001] symmetric tilt boundary of RuAl (CsCl type), 2.51 per nm²", "Ni in place of Ru at the Σ5 (310)[001] symmetric tilt boundary of RuAl (CsCl type), 3.55 per nm²", "Ni in place of Ru at the Σ7 (321)[-111] symmetric tilt boundary of RuAl (CsCl type), 3.0 per nm²", "Ni in place of Ru at the Σ9 (221)[1-10] symmetric tilt boundary of RuAl (CsCl type), 3.75 per nm²", "Ni in place of Sc at the Σ3 (112)[1-10] symmetric tilt boundary of Al3Sc (L12), 1.22 per nm²", "Ni in place of Sc at the Σ5 (210)[001] symmetric tilt boundary of Al3Sc (L12), 2.68 per nm²", "Ni in place of Sc at the Σ5 (310)[001] symmetric tilt boundary of Al3Sc (L12), 1.89 per nm²", "Ni in place of Si at the (011) twin boundary of NiSi (MnP type), 3.01 per nm²", "Ni in place of Si at the (011) twin boundary of TiSi2 (C54), 3.53 per nm²", "Ni in place of Si at the (101) twin boundary of NiSi (MnP type), 1.98 per nm²", "Ni in place of Si at the (110) twin boundary of NiSi (MnP type), 2.94 per nm²", "Ni in place of Si at the (111) twin boundary of NiSi (MnP type), 0.88 per nm²", "Ni in place of Si at the (112)[1-10] symmetric tilt boundary of MoSi2 (C11b), 1.22 per nm²", "Ni in place of Si at the (113) twin boundary of TiSi2 (C54), 2.79 per nm²", "Ni in place of Si at the (131) twin boundary of TiSi2 (C54), 2.74 per nm²", "Ni in place of Si at the Σ11 (113)[1-10] symmetric tilt boundary of CoSi2 (fluorite), 2.13 per nm²", "Ni in place of Si at the Σ5 (310)[001] symmetric tilt boundary of CoSi2 (fluorite), 1.12 per nm²", "Ni in place of Ti at the (011) twin boundary of TiSi2 (C54), 3.53 per nm²", "Ni in place of Ti at the (113) twin boundary of TiSi2 (C54), 2.79 per nm²", "Ni in place of Ti at the (131) twin boundary of TiSi2 (C54), 2.74 per nm²"], "about": "Landauer transmission from plane-wave DFT, in r²SCAN, PBEsol and LAK (the meta-GGA of Lebeda, Aschebrock and Kümmel), across one flat, ordered boundary that r²SCAN relaxed from potentials' proposals. The resistance leaves out the perfect crystals' ballistic one. We found no usable measurement of what a known amount of an impurity adds to a boundary's resistance. On elemental metals' clean boundaries this method missed its lab check, as in earlier studies, since real polycrystals resisted up to several times as much. The guests are an ordered array, relaxed from the lowest site that a dilute search found."}, {"for": ["Ni at the Σ11 (113)[1-10] symmetric tilt boundary of Rh (fcc), 2.78 per nm²", "Ni at the Σ3 (111)[1-10] symmetric tilt boundary of Rh (fcc), 3.2 per nm²", "Ni at the Σ3 (112)[1-10] symmetric tilt boundary of Rh (fcc), 2.83 per nm²", "Ni at the Σ5 (001) twist boundary of Rh (fcc), 2.77 per nm²", "Ni at the Σ5 (210)[001] symmetric tilt boundary of Rh (fcc), 3.1 per nm²", "Ni at the Σ5 (310)[001] symmetric tilt boundary of Rh (fcc), 4.38 per nm²", "Ni at the Σ7 (321)[-111] symmetric tilt boundary of Rh (fcc), 3.7 per nm²", "Ni at the Σ9 (114)[1-10] symmetric tilt boundary of Rh (fcc), 3.26 per nm²", "Ni at the Σ9 (221)[1-10] symmetric tilt boundary of Rh (fcc), 2.31 per nm²", "Ni in place of Al at the Σ3 (111)[1-10] symmetric tilt boundary of RuAl (CsCl type), 3.24 per nm²", "Ni in place of Al at the Σ5 (310)[001] symmetric tilt boundary of RuAl (CsCl type), 3.55 per nm²"], "about": "The resistance leaves out the perfect crystals' ballistic one. We found no usable measurement of what a known amount of an impurity adds to a boundary's resistance. On elemental metals' clean boundaries this method missed its lab check, as in earlier studies, since real polycrystals resisted up to several times as much. The guests are an ordered array, relaxed from the lowest site that a dilute search found."}, {"for": ["Ni at the Σ3 (111)[1-10] symmetric tilt boundary of W (bcc), 2.87 per nm²", "Ni at the Σ7 (321)[-111] symmetric tilt boundary of W (bcc), 2.66 per nm²", "Ni at the Σ9 (114)[1-10] symmetric tilt boundary of W (bcc), 2.35 per nm²"], "about": "Landauer transmission from plane-wave DFT, in r²SCAN, PBEsol, LAK (the meta-GGA of Lebeda, Aschebrock and Kümmel) and PBEsol+SOC (with spin–orbit coupling), across one flat, ordered boundary that r²SCAN relaxed from potentials' proposals. The resistance leaves out the perfect crystals' ballistic one. We found no usable measurement of what a known amount of an impurity adds to a boundary's resistance. On elemental metals' clean boundaries this method missed its lab check, as in earlier studies, since real polycrystals resisted up to several times as much. The guests are an ordered array, relaxed from the lowest site that a dilute search found."}], "members": [{"member": "Ni at the Σ11 (113)[1-10] symmetric tilt boundary of Cu (fcc), 3.14 per nm²", "note": "The clean boundary has 0.065 fΩ m² in r²SCAN. In r²SCAN the guest hardly binds to this boundary, if at all, so it wouldn't gather there. Its site lies 3.3 Å from the plane, inside a grain. In r²SCAN and PBEsol and LAK this cell or the clean one lacks the second, refined self-consistent run, so their difference is less sure.", "r²SCAN": 78.0, "PBEsol": 77.0, "LAK": 77.0}, {"member": "Ni at the Σ11 (332)[1-10] symmetric tilt boundary of Cu (fcc), 3.34 per nm²", "note": "The clean boundary has 0.183 fΩ m² in r²SCAN. In r²SCAN the guest hardly binds to this boundary, if at all, so it wouldn't gather there. Its site lies 2.7 Å from the plane, inside a grain. In r²SCAN and PBEsol and LAK this cell or the clean one lacks the second, refined self-consistent run, so their difference is less sure.", "r²SCAN": 20.0, "PBEsol": 21.0, "LAK": 20.0}, {"member": "Ni at the Σ13 (320)[001] symmetric tilt boundary of Cu (fcc), 4.34 per nm²", "note": "The clean boundary has 0.117 fΩ m² in r²SCAN. In r²SCAN the guest hardly binds to this boundary, if at all, so it wouldn't gather there. Its site lies 3.4 Å from the plane, inside a grain. In r²SCAN and PBEsol and LAK this cell or the clean one lacks the second, refined self-consistent run, so their difference is less sure.", "r²SCAN": 61.0, "PBEsol": 61.0, "LAK": 61.0}, {"member": "Ni at the Σ13 (431)[-111] symmetric tilt boundary of Cu (fcc), 3.07 per nm²", "note": "The clean boundary has 0.141 fΩ m² in r²SCAN. In r²SCAN the guest hardly binds to this boundary, if at all, so it wouldn't gather there. Its site lies 3.5 Å from the plane, inside a grain. In r²SCAN and PBEsol and LAK this cell or the clean one lacks the second, refined self-consistent run, so their difference is less sure.", "r²SCAN": 29.0, "PBEsol": 29.0, "LAK": 28.0}, {"member": "Ni at the Σ13 (510)[001] symmetric tilt boundary of Cu (fcc), 3.07 per nm²", "note": "The clean boundary has 0.112 fΩ m² in r²SCAN. In r²SCAN the guest hardly binds to this boundary, if at all, so it wouldn't gather there. Its site lies 3.1 Å from the plane, inside a grain. In r²SCAN and PBEsol and LAK this cell or the clean one lacks the second, refined self-consistent run, so their difference is less sure.", "r²SCAN": 52.0, "PBEsol": 51.0, "LAK": 51.0}, {"member": "Ni at the Σ17 (410)[001] symmetric tilt boundary of Cu (fcc), 3.79 per nm²", "note": "The clean boundary has 0.129 fΩ m² in r²SCAN. In r²SCAN the guest hardly binds to this boundary, if at all, so it wouldn't gather there. Its site lies 3.2 Å from the plane, inside a grain. In r²SCAN and PBEsol and LAK this cell or the clean one lacks the second, refined self-consistent run, so their difference is less sure.", "r²SCAN": 56.0, "PBEsol": 56.0, "LAK": 55.0}, {"member": "Ni at the Σ19 (331)[1-10] symmetric tilt boundary of Cu (fcc), 3.59 per nm²", "note": "The clean boundary has 0.255 fΩ m² in r²SCAN. In r²SCAN the guest hardly binds to this boundary, if at all, so it wouldn't gather there. Its site lies 2.7 Å from the plane, inside a grain. In r²SCAN and PBEsol and LAK this cell or the clean one lacks the second, refined self-consistent run, so their difference is less sure.", "r²SCAN": 12.0, "PBEsol": 12.0, "LAK": 11.0}, {"member": "Ni at the Σ27 (115)[1-10] symmetric tilt boundary of Cu (fcc), 3.01 per nm²", "note": "The clean boundary has 0.121 fΩ m² in r²SCAN. The bicrystal in which it was searched was distorted even in its grains' middles, so thicker grains may have another form. In r²SCAN the guest hardly binds to this boundary, if at all, so it wouldn't gather there. Its site lies 2.3 Å from the plane. In r²SCAN and PBEsol and LAK this cell or the clean one lacks the second, refined self-consistent run, so their difference is less sure. An atom moved by 0.3 Å in the last relaxation, so this form differs from the bicrystal's.", "r²SCAN": 24.0, "PBEsol": 24.0, "LAK": 24.0}, {"member": "Ni at the Σ3 (111)[1-10] symmetric tilt boundary of Cu (fcc), 3.01 per nm²", "note": "The clean boundary has 0.0251 fΩ m² in r²SCAN. In r²SCAN the guest hardly binds to this boundary, if at all, so it wouldn't gather there. Its site lies 2.1 Å from the plane. In r²SCAN and PBEsol and LAK this cell or the clean one lacks the second, refined self-consistent run, so their difference is less sure.", "r²SCAN": 273.0, "PBEsol": 255.0, "LAK": 273.0}, {"member": "Ni at the Σ3 (112)[1-10] symmetric tilt boundary of Cu (fcc), 3.19 per nm²", "note": "The clean boundary has 0.105 fΩ m² in r²SCAN. In r²SCAN the guest hardly binds to this boundary, if at all, so it wouldn't gather there. Its site lies 3.0 Å from the plane, inside a grain. In r²SCAN and PBEsol and LAK this cell or the clean one lacks the second, refined self-consistent run, so their difference is less sure.", "r²SCAN": 33.0, "PBEsol": 33.0, "LAK": 32.0}, {"member": "Ni at the Σ5 (001) twist boundary of Cu (fcc), 3.13 per nm²", "note": "The clean boundary has 0.158 fΩ m² in r²SCAN. In r²SCAN the guest hardly binds to this boundary, if at all, so it wouldn't gather there. Its site lies 2.8 Å from the plane, inside a grain. In r²SCAN and PBEsol and LAK this cell or the clean one lacks the second, refined self-consistent run, so their difference is less sure.", "r²SCAN": 25.0, "PBEsol": 24.0, "LAK": 26.0}, {"member": "Ni at the Σ5 (210)[001] symmetric tilt boundary of Cu (fcc), 3.5 per nm²", "note": "The clean boundary has 0.142 fΩ m² in r²SCAN. In r²SCAN the guest hardly binds to this boundary, if at all, so it wouldn't gather there. Its site lies 3.4 Å from the plane, inside a grain.", "r²SCAN": 35.0, "PBEsol": 35.0, "LAK": 35.0}, {"member": "Ni at the Σ5 (310)[001] symmetric tilt boundary of Cu (fcc), 2.47 per nm²", "note": "The clean boundary has 0.153 fΩ m² in r²SCAN. In r²SCAN the guest hardly binds to this boundary, if at all, so it wouldn't gather there. Its site lies 3.3 Å from the plane, inside a grain.", "r²SCAN": 26.0, "PBEsol": 26.0, "LAK": 27.0}, {"member": "Ni at the Σ7 (111) twist boundary of Cu (fcc), 2.58 per nm²", "note": "The clean boundary has 0.104 fΩ m² in r²SCAN. In r²SCAN the guest hardly binds to this boundary, if at all, so it wouldn't gather there. Its site lies 3.1 Å from the plane, inside a grain. From its start at the searched site the grains slid by 0.9 Å, and neighbours' distances changed by up to 0.9 Å. So the boundary has changed its form, and the added resistance includes that. In r²SCAN and PBEsol and LAK this cell or the clean one lacks the second, refined self-consistent run, so their difference is less sure.", "r²SCAN": 51.0, "PBEsol": 50.0, "LAK": 52.0}, {"member": "Ni at the Σ7 (321)[-111] symmetric tilt boundary of Cu (fcc), 4.18 per nm²", "note": "The clean boundary has 0.157 fΩ m² in r²SCAN. In r²SCAN the guest hardly binds to this boundary, if at all, so it wouldn't gather there. Its site lies 3.0 Å from the plane, inside a grain. In r²SCAN and PBEsol and LAK this cell or the clean one lacks the second, refined self-consistent run, so their difference is less sure.", "r²SCAN": 42.0, "PBEsol": 42.0, "LAK": 42.0}, {"member": "Ni at the Σ9 (111)/(-1-15)[1-10] asymmetric tilt boundary of Cu (fcc), 1.0 per nm²", "note": "The clean boundary has 0.143 fΩ m² in r²SCAN. A lower candidate was set aside, since its grains had distorted to their middles or its relaxation hadn't ended. In r²SCAN the guest hardly binds to this boundary, if at all, so it wouldn't gather there. Its site lies 2.2 Å from the plane. In r²SCAN and PBEsol and LAK this cell or the clean one lacks the second, refined self-consistent run, so their difference is less sure.", "r²SCAN": 5.0, "PBEsol": 5.0, "LAK": 5.0}, {"member": "Ni at the Σ9 (114)[1-10] symmetric tilt boundary of Cu (fcc), 3.69 per nm²", "note": "The clean boundary has 0.118 fΩ m² in r²SCAN. Few or none of the search's random starts led straight to this form, so a lower one may well exist. In r²SCAN the guest hardly binds to this boundary, if at all, so it wouldn't gather there. Its site lies 3.0 Å from the plane, inside a grain. In r²SCAN and PBEsol and LAK this cell or the clean one lacks the second, refined self-consistent run, so their difference is less sure.", "r²SCAN": 35.0, "PBEsol": 35.0, "LAK": 33.0}, {"member": "Ni at the Σ9 (221)[1-10] symmetric tilt boundary of Cu (fcc), 2.61 per nm²", "note": "The clean boundary has 0.25 fΩ m² in r²SCAN. In r²SCAN the guest hardly binds to this boundary, if at all, so it wouldn't gather there. Its site lies 2.9 Å from the plane, inside a grain. In r²SCAN and PBEsol and LAK this cell or the clean one lacks the second, refined self-consistent run, so their difference is less sure.", "r²SCAN": 19.0, "PBEsol": 19.0, "LAK": 19.0}, {"member": "Ni at the (10-11)[1-210] symmetric tilt boundary of Ru (hcp), 2.53 per nm²", "note": "The clean boundary has 0.284 fΩ m² in r²SCAN. In r²SCAN and PBEsol and LAK this cell or the clean one lacks the second, refined self-consistent run, so their difference is less sure.", "r²SCAN": 34.0, "PBEsol": 34.0, "LAK": 33.0}, {"member": "Ni at the (10-12)[1-210] symmetric tilt boundary of Ru (hcp), 2.92 per nm²", "note": "The clean boundary has 0.544 fΩ m² in r²SCAN. In r²SCAN and PBEsol and LAK this cell or the clean one lacks the second, refined self-consistent run, so their difference is less sure. In the transmission's longer slab r²SCAN leaves a force of 0.13 eV/Å on a relaxed atom.", "r²SCAN": -7.0, "PBEsol": -7.0, "LAK": -8.0}, {"member": "Ni at the (10-13)[1-210] symmetric tilt boundary of Ru (hcp), 2.25 per nm²", "note": "The clean boundary has 0.319 fΩ m² in r²SCAN. In r²SCAN and PBEsol and LAK this cell or the clean one lacks the second, refined self-consistent run, so their difference is less sure. In the transmission's longer slab r²SCAN leaves a force of 0.15 eV/Å on a relaxed atom.", "r²SCAN": 15.0, "PBEsol": 14.0, "LAK": 15.0}, {"member": "Ni at the (11-21)[1-100] symmetric tilt boundary of Ru (hcp), 2.39 per nm²", "note": "The clean boundary has 0.396 fΩ m² in r²SCAN. In r²SCAN and PBEsol and LAK this cell or the clean one lacks the second, refined self-consistent run, so their difference is less sure.", "r²SCAN": 15.0, "PBEsol": 16.0, "LAK": 15.0}, {"member": "Ni at the (11-22)[1-100] symmetric tilt boundary of Ru (hcp), 4.23 per nm²", "note": "The clean boundary has 0.392 fΩ m² in r²SCAN. In r²SCAN and PBEsol and LAK this cell or the clean one lacks the second, refined self-consistent run, so their difference is less sure.", "r²SCAN": 28.0, "PBEsol": 28.0, "LAK": 27.0}, {"member": "Ni at the (11-23)[1-100] symmetric tilt boundary of Ru (hcp), 3.63 per nm²", "note": "The clean boundary has 0.649 fΩ m² in r²SCAN. From its start at the searched site the grains slid by 0.6 Å, and neighbours' distances changed by up to 0.7 Å. So the boundary has changed its form, and the added resistance includes that. In r²SCAN and PBEsol and LAK this cell or the clean one lacks the second, refined self-consistent run, so their difference is less sure. In the transmission's longer slab r²SCAN leaves a force of 0.13 eV/Å on a relaxed atom.", "r²SCAN": -5.0, "PBEsol": -4.0, "LAK": -5.0}, {"member": "Ni at the (11-24)[1-100] symmetric tilt boundary of Ru (hcp), 3.1 per nm²", "note": "The clean boundary has 0.743 fΩ m² in r²SCAN. In r²SCAN and PBEsol and LAK this cell or the clean one lacks the second, refined self-consistent run, so their difference is less sure. In the transmission's longer slab r²SCAN leaves a force of 0.17 eV/Å on a relaxed atom.", "r²SCAN": 2.0, "PBEsol": 2.0, "LAK": 2.0}, {"member": "Ni at the (20-21)[1-210] symmetric tilt boundary of Ru (hcp), 4.18 per nm²", "note": "The clean boundary has 0.466 fΩ m² in r²SCAN. In r²SCAN and PBEsol and LAK this cell or the clean one lacks the second, refined self-consistent run, so their difference is less sure. In the transmission's longer slab r²SCAN leaves a force of 0.16 eV/Å on a relaxed atom.", "r²SCAN": 50.0, "PBEsol": 50.0, "LAK": 51.0}, {"member": "Ni at the (21-31) twin boundary of Ru (hcp), 3.21 per nm²", "note": "The clean boundary has 0.767 fΩ m² in r²SCAN. In r²SCAN and PBEsol and LAK this cell or the clean one lacks the second, refined self-consistent run, so their difference is less sure.", "r²SCAN": 5.0, "PBEsol": 5.0, "LAK": 5.0}, {"member": "Ni at the Σ11 (113)[1-10] symmetric tilt boundary of Mo (bcc), 3.04 per nm²", "note": "The clean boundary has 0.858 fΩ m² in r²SCAN. In r²SCAN and PBEsol and LAK this cell or the clean one lacks the second, refined self-consistent run, so their difference is less sure. In the transmission's longer slab r²SCAN leaves a force of 0.16 eV/Å on a relaxed atom.", "r²SCAN": 23.0, "PBEsol": 20.0, "LAK": 27.0}, {"member": "Ni at the Σ11 (113)[1-10] symmetric tilt boundary of Rh (fcc), 2.78 per nm²", "r²SCAN": 25.0, "PBEsol": 17.0, "LDA": 18.0}, {"member": "Ni at the Σ11 (332)[1-10] symmetric tilt boundary of Mo (bcc), 4.3 per nm²", "note": "The clean boundary has 0.914 fΩ m² in r²SCAN. In r²SCAN and PBEsol and LAK this cell or the clean one lacks the second, refined self-consistent run, so their difference is less sure. In the transmission's longer slab r²SCAN leaves a force of 0.14 eV/Å on a relaxed atom.", "r²SCAN": -1.0, "PBEsol": -2.0, "LAK": 0.0}, {"member": "Ni at the Σ13 (431)[-111] symmetric tilt boundary of Mo (bcc), 3.95 per nm²", "note": "The clean boundary has 0.811 fΩ m² in r²SCAN. In r²SCAN and PBEsol and LAK this cell or the clean one lacks the second, refined self-consistent run, so their difference is less sure. In the transmission's longer slab r²SCAN leaves a force of 0.12 eV/Å on a relaxed atom.", "r²SCAN": 5.0, "PBEsol": 6.0, "LAK": 4.0}, {"member": "Ni at the Σ13 (510)[001] symmetric tilt boundary of Mo (bcc), 3.95 per nm²", "note": "The clean boundary has 0.588 fΩ m² in r²SCAN. In r²SCAN and PBEsol and LAK this cell or the clean one lacks the second, refined self-consistent run, so their difference is less sure.", "r²SCAN": 5.0, "PBEsol": 6.0, "LAK": 3.0}, {"member": "Ni at the Σ17 (530)[001] symmetric tilt boundary of Mo (bcc), 3.46 per nm²", "note": "The clean boundary has 0.86 fΩ m² in r²SCAN. In r²SCAN and PBEsol and LAK this cell or the clean one lacks the second, refined self-consistent run, so their difference is less sure.", "r²SCAN": -9.0, "PBEsol": -8.0, "LAK": -11.0}, {"member": "Ni at the Σ19 (116)[1-10] symmetric tilt boundary of Mo (bcc), 3.27 per nm²", "note": "The clean boundary has 0.851 fΩ m² in r²SCAN. In r²SCAN and PBEsol and LAK this cell or the clean one lacks the second, refined self-consistent run, so their difference is less sure.", "r²SCAN": -12.0, "PBEsol": -13.0, "LAK": -12.0}, {"member": "Ni at the Σ3 (110) twist boundary of Mo (bcc), 2.37 per nm²", "note": "The clean boundary has 0.76 fΩ m² in r²SCAN. In r²SCAN and PBEsol and LAK this cell or the clean one lacks the second, refined self-consistent run, so their difference is less sure.", "r²SCAN": 12.0, "PBEsol": 11.0, "LAK": 12.0}, {"member": "Ni at the Σ3 (111)[1-10] symmetric tilt boundary of Al (fcc), 2.89 per nm²", "note": "The clean boundary has 0.136 fΩ m² in r²SCAN. In r²SCAN the guest hardly binds to this boundary, if at all, so it wouldn't gather there. Its site lies 0.0 Å from the plane. In r²SCAN and PBEsol and LAK this cell or the clean one lacks the second, refined self-consistent run, so their difference is less sure.", "r²SCAN": 57.0, "PBEsol": 59.0, "LAK": 61.0}, {"member": "Ni at the Σ3 (111)[1-10] symmetric tilt boundary of Mo (bcc), 2.91 per nm²", "note": "The clean boundary has 0.785 fΩ m² in r²SCAN.", "r²SCAN": 3.0, "PBEsol": 2.0, "LAK": 5.0}, {"member": "Ni at the Σ3 (111)[1-10] symmetric tilt boundary of Rh (fcc), 3.2 per nm²", "r²SCAN": 123.0, "PBEsol": 89.0, "LDA": 90.0}, {"member": "Ni at the Σ3 (111)[1-10] symmetric tilt boundary of W (bcc), 2.87 per nm²", "note": "The clean boundary has 1.47 fΩ m² in r²SCAN. In r²SCAN and PBEsol and LAK and PBEsol+SOC this cell or the clean one lacks the second, refined self-consistent run, so their difference is less sure.", "r²SCAN": -29.0, "PBEsol": -30.0, "LAK": -27.0, "PBEsol+SOC": -21.0}, {"member": "Ni at the Σ3 (112)[1-10] symmetric tilt boundary of Al (fcc), 2.56 per nm²", "note": "The clean boundary has 0.339 fΩ m² in r²SCAN. From its start at the searched site the grains slid by 0.4 Å, and neighbours' distances changed by up to 0.4 Å. So the boundary has changed its form, and the added resistance includes that. In r²SCAN and PBEsol and LAK this cell or the clean one lacks the second, refined self-consistent run, so their difference is less sure.", "r²SCAN": 42.0, "PBEsol": 43.0, "LAK": 42.0}, {"member": "Ni at the Σ3 (112)[1-10] symmetric tilt boundary of Mo (bcc), 2.74 per nm²", "note": "The clean boundary has 0.66 fΩ m² in r²SCAN. In r²SCAN and PBEsol and LAK this cell or the clean one lacks the second, refined self-consistent run, so their difference is less sure. In the transmission's longer slab r²SCAN leaves a force of 0.11 eV/Å on a relaxed atom.", "r²SCAN": 16.0, "PBEsol": 15.0, "LAK": 18.0}, {"member": "Ni at the Σ3 (112)[1-10] symmetric tilt boundary of Rh (fcc), 2.83 per nm²", "r²SCAN": 14.0, "PBEsol": 7.0, "LDA": 7.0}, {"member": "Ni at the Σ5 (001) twist boundary of Mo (bcc), 2.01 per nm²", "note": "The clean boundary has 1.12 fΩ m² in r²SCAN. In r²SCAN and PBEsol and LAK this cell or the clean one lacks the second, refined self-consistent run, so their difference is less sure. In the transmission's longer slab r²SCAN leaves a force of 0.11 eV/Å on a relaxed atom.", "r²SCAN": -7.0, "PBEsol": -7.0, "LAK": -7.0}, {"member": "Ni at the Σ5 (001) twist boundary of Rh (fcc), 2.77 per nm²", "r²SCAN": 15.0, "PBEsol": 10.0, "LDA": 10.0}, {"member": "Ni at the Σ5 (210)[001] symmetric tilt boundary of Al (fcc), 2.8 per nm²", "note": "The clean boundary has 0.437 fΩ m² in r²SCAN. In r²SCAN and PBEsol and LAK this cell or the clean one lacks the second, refined self-consistent run, so their difference is less sure.", "r²SCAN": 9.0, "PBEsol": 12.0, "LAK": 9.0}, {"member": "Ni at the Σ5 (210)[001] symmetric tilt boundary of Mo (bcc), 1.13 per nm²", "note": "The clean boundary has 0.946 fΩ m² in r²SCAN. In r²SCAN and PBEsol and LAK this cell or the clean one lacks the second, refined self-consistent run, so their difference is less sure.", "r²SCAN": -4.0, "PBEsol": -4.0, "LAK": -3.0}, {"member": "Ni at the Σ5 (210)[001] symmetric tilt boundary of Rh (fcc), 3.1 per nm²", "r²SCAN": 35.0, "PBEsol": 31.0, "LDA": 31.0}, {"member": "Ni at the Σ5 (310)[001] symmetric tilt boundary of Al (fcc), 3.96 per nm²", "note": "The clean boundary has 0.345 fΩ m² in r²SCAN. In r²SCAN and PBEsol and LAK this cell or the clean one lacks the second, refined self-consistent run, so their difference is less sure.", "r²SCAN": 28.0, "PBEsol": 31.0, "LAK": 28.0}, {"member": "Ni at the Σ5 (310)[001] symmetric tilt boundary of Mo (bcc), 3.19 per nm²", "note": "The clean boundary has 0.666 fΩ m² in r²SCAN. From its start at the searched site the grains slid by 0.5 Å, and neighbours' distances changed by up to 0.4 Å. So the boundary has changed its form, and the added resistance includes that.", "r²SCAN": 28.0, "PBEsol": 30.0, "LAK": 26.0}, {"member": "Ni at the Σ5 (310)[001] symmetric tilt boundary of Rh (fcc), 4.38 per nm²", "r²SCAN": 2.0, "PBEsol": -7.0, "LDA": -7.0}, {"member": "Ni at the Σ7 (0001) twist boundary of Ru (hcp), 2.26 per nm²", "note": "The clean boundary has 0.627 fΩ m² in r²SCAN. From its start at the searched site the grains slid by 0.6 Å, and neighbours' distances changed by up to 0.6 Å. So the boundary has changed its form, and the added resistance includes that. In r²SCAN and PBEsol and LAK this cell or the clean one lacks the second, refined self-consistent run, so their difference is less sure.", "r²SCAN": 1.0, "PBEsol": 1.0, "LAK": 1.0}, {"member": "Ni at the Σ7 (21-30)[0001] symmetric tilt boundary of Ru (hcp), 3.28 per nm²", "note": "The clean boundary has 0.576 fΩ m² in r²SCAN. From its start at the searched site the grains slid by 0.4 Å, and neighbours' distances changed by up to 0.4 Å. So the boundary has changed its form, and the added resistance includes that. In r²SCAN and PBEsol and LAK this cell or the clean one lacks the second, refined self-consistent run, so their difference is less sure.", "r²SCAN": -2.0, "PBEsol": -3.0, "LAK": -1.0}, {"member": "Ni at the Σ7 (321)[-111] symmetric tilt boundary of Mo (bcc), 2.69 per nm²", "note": "The clean boundary has 0.767 fΩ m² in r²SCAN. In r²SCAN and PBEsol and LAK this cell or the clean one lacks the second, refined self-consistent run, so their difference is less sure. In the transmission's longer slab r²SCAN leaves a force of 0.12 eV/Å on a relaxed atom.", "r²SCAN": 23.0, "PBEsol": 22.0, "LAK": 23.0}, {"member": "Ni at the Σ7 (321)[-111] symmetric tilt boundary of Rh (fcc), 3.7 per nm²", "r²SCAN": -8.0, "PBEsol": -10.0, "LDA": -10.0}, {"member": "Ni at the Σ7 (321)[-111] symmetric tilt boundary of W (bcc), 2.66 per nm²", "note": "The clean boundary has 1.17 fΩ m² in r²SCAN. From its start at the searched site the grains slid by 0.4 Å, and neighbours' distances changed by up to 0.3 Å. So the boundary has changed its form, and the added resistance includes that. In r²SCAN and PBEsol and LAK and PBEsol+SOC this cell or the clean one lacks the second, refined self-consistent run, so their difference is less sure. In the transmission's longer slab r²SCAN leaves a force of 0.10 eV/Å on a relaxed atom.", "r²SCAN": 21.0, "PBEsol": 20.0, "LAK": 22.0, "PBEsol+SOC": 21.0}, {"member": "Ni at the Σ9 (114)[1-10] symmetric tilt boundary of Mo (bcc), 2.37 per nm²", "note": "The clean boundary has 0.891 fΩ m² in r²SCAN. In LAK: the program didn't reach its target for the k-points.", "r²SCAN": -1.0, "PBEsol": 1.0, "LAK": -3.0}, {"member": "Ni at the Σ9 (114)[1-10] symmetric tilt boundary of Rh (fcc), 3.26 per nm²", "r²SCAN": 5.0, "PBEsol": 1.0, "LDA": 1.0}, {"member": "Ni at the Σ9 (114)[1-10] symmetric tilt boundary of W (bcc), 2.35 per nm²", "note": "The clean boundary has 1.32 fΩ m² in r²SCAN. The methods differ by more than twofold on what the guest adds, so its size is unsettled. In r²SCAN and PBEsol and LAK and PBEsol+SOC this cell or the clean one lacks the second, refined self-consistent run, so their difference is less sure. In the transmission's longer slab r²SCAN leaves a force of 0.11 eV/Å on a relaxed atom.", "r²SCAN": 5.0, "PBEsol": 8.0, "LAK": 1.0, "PBEsol+SOC": -4.0}, {"member": "Ni at the Σ9 (221)[1-10] symmetric tilt boundary of Mo (bcc), 3.36 per nm²", "note": "The clean boundary has 0.894 fΩ m² in r²SCAN. In r²SCAN and PBEsol and LAK this cell or the clean one lacks the second, refined self-consistent run, so their difference is less sure.", "r²SCAN": 6.0, "PBEsol": 6.0, "LAK": 8.0}, {"member": "Ni at the Σ9 (221)[1-10] symmetric tilt boundary of Rh (fcc), 2.31 per nm²", "r²SCAN": 13.0, "PBEsol": 10.0, "LDA": 10.0}, {"member": "Ni in place of Al at the (101)[010] symmetric tilt boundary of CuAl2 (θ phase), 4.34 per nm²", "note": "The clean boundary has 0.669 fΩ m² in r²SCAN. The methods differ by more than twofold on what the guest adds, so its size is unsettled. In r²SCAN and PBEsol and LAK this cell or the clean one lacks the second, refined self-consistent run, so their difference is less sure.", "r²SCAN": 4.0, "PBEsol": -3.0, "LAK": 9.0}, {"member": "Ni in place of Al at the (112)[1-10] symmetric tilt boundary of CuAl2 (θ phase), 1.21 per nm²", "note": "The clean boundary has 0.588 fΩ m² in r²SCAN. Its disturbed atoms lie in separate layers, or spread over more than 9 Å, so it may include a fault beside the named boundary, and its values are those of the whole. Few or none of the search's random starts led straight to this form, so a lower one may well exist. In r²SCAN and PBEsol and LAK this cell or the clean one lacks the second, refined self-consistent run, so their difference is less sure.", "r²SCAN": 18.0, "PBEsol": 18.0, "LAK": 19.0}, {"member": "Ni in place of Al at the (211) twin boundary of CuAl2 (θ phase), 2.71 per nm²", "note": "The clean boundary has 0.914 fΩ m² in r²SCAN. Its disturbed atoms lie in separate layers, or spread over more than 9 Å, so it may include a fault beside the named boundary, and its values are those of the whole. In r²SCAN and PBEsol and LAK this cell or the clean one lacks the second, refined self-consistent run, so their difference is less sure.", "r²SCAN": 17.0, "PBEsol": 17.0, "LAK": 16.0}, {"member": "Ni in place of Al at the Σ3 (111)[1-10] symmetric tilt boundary of NiAl (CsCl type), 3.52 per nm²", "note": "The clean boundary has 0.7 fΩ m² in r²SCAN. In r²SCAN and PBEsol and LAK this cell or the clean one lacks the second, refined self-consistent run, so their difference is less sure.", "r²SCAN": 53.0, "PBEsol": 52.0, "LAK": 56.0}, {"member": "Ni in place of Al at the Σ3 (111)[1-10] symmetric tilt boundary of RuAl (CsCl type), 3.24 per nm²", "r²SCAN": 33.0, "PBEsol": 25.0, "LDA": 25.0}, {"member": "Ni in place of Al at the Σ3 (112)[1-10] symmetric tilt boundary of Al3Sc (L12), 1.22 per nm²", "note": "The clean boundary has 1.78 fΩ m² in r²SCAN. In r²SCAN and PBEsol and LAK this cell or the clean one lacks the second, refined self-consistent run, so their difference is less sure. In the transmission's longer slab r²SCAN leaves a force of 0.10 eV/Å on a relaxed atom.", "r²SCAN": 17.0, "PBEsol": 18.0, "LAK": 18.0}, {"member": "Ni in place of Al at the Σ3 (112)[1-10] symmetric tilt boundary of NiAl (CsCl type), 2.49 per nm²", "note": "The clean boundary has 0.291 fΩ m² in r²SCAN. In r²SCAN and PBEsol and LAK this cell or the clean one lacks the second, refined self-consistent run, so their difference is less sure.", "r²SCAN": 25.0, "PBEsol": 25.0, "LAK": 25.0}, {"member": "Ni in place of Al at the Σ3 (112)[1-10] symmetric tilt boundary of RuAl (CsCl type), 2.29 per nm²", "note": "The clean boundary has 0.655 fΩ m² in r²SCAN. The dilute search set a lower form aside, since the host changed in it or the guest left. In r²SCAN and PBEsol and LAK this cell or the clean one lacks the second, refined self-consistent run, so their difference is less sure.", "r²SCAN": 40.0, "PBEsol": 40.0, "LAK": 41.0}, {"member": "Ni in place of Al at the Σ5 (210)[001] symmetric tilt boundary of Al3Sc (L12), 2.68 per nm²", "note": "The clean boundary has 1.54 fΩ m² in r²SCAN. In r²SCAN and PBEsol and LAK this cell or the clean one lacks the second, refined self-consistent run, so their difference is less sure.", "r²SCAN": 60.0, "PBEsol": 59.0, "LAK": 62.0}, {"member": "Ni in place of Al at the Σ5 (210)[001] symmetric tilt boundary of NiAl (CsCl type), 2.73 per nm²", "note": "The clean boundary has 0.817 fΩ m² in r²SCAN. In r²SCAN and PBEsol and LAK this cell or the clean one lacks the second, refined self-consistent run, so their difference is less sure.", "r²SCAN": 21.0, "PBEsol": 23.0, "LAK": 21.0}, {"member": "Ni in place of Al at the Σ5 (310)[001] symmetric tilt boundary of Al3Sc (L12), 1.89 per nm²", "note": "The clean boundary has 1.79 fΩ m² in r²SCAN. In r²SCAN and PBEsol and LAK this cell or the clean one lacks the second, refined self-consistent run, so their difference is less sure.", "r²SCAN": 9.0, "PBEsol": 9.0, "LAK": 9.0}, {"member": "Ni in place of Al at the Σ5 (310)[001] symmetric tilt boundary of CuAl2 (θ phase), 2.2 per nm²", "note": "The clean boundary has 0.502 fΩ m² in r²SCAN. Its disturbed atoms lie in separate layers, or spread over more than 9 Å, so it may include a fault beside the named boundary, and its values are those of the whole. In r²SCAN and PBEsol and LAK this cell or the clean one lacks the second, refined self-consistent run, so their difference is less sure.", "r²SCAN": 19.0, "PBEsol": 26.0, "LAK": 18.0}, {"member": "Ni in place of Al at the Σ5 (310)[001] symmetric tilt boundary of NiAl (CsCl type), 3.86 per nm²", "note": "The clean boundary has 0.575 fΩ m² in r²SCAN. In r²SCAN and PBEsol and LAK this cell or the clean one lacks the second, refined self-consistent run, so their difference is less sure.", "r²SCAN": 4.0, "PBEsol": 7.0, "LAK": 1.0}, {"member": "Ni in place of Al at the Σ5 (310)[001] symmetric tilt boundary of RuAl (CsCl type), 3.55 per nm²", "r²SCAN": 6.0, "PBEsol": 4.0, "LDA": 4.0}, {"member": "Ni in place of Al at the Σ7 (321)[-111] symmetric tilt boundary of NiAl (CsCl type), 3.26 per nm²", "note": "The clean boundary has 0.739 fΩ m² in r²SCAN. In r²SCAN and PBEsol and LAK this cell or the clean one lacks the second, refined self-consistent run, so their difference is less sure.", "r²SCAN": 8.0, "PBEsol": 8.0, "LAK": 6.0}, {"member": "Ni in place of Al at the Σ7 (321)[-111] symmetric tilt boundary of RuAl (CsCl type), 3.0 per nm²", "note": "The clean boundary has 1.12 fΩ m² in r²SCAN. In r²SCAN and PBEsol and LAK this cell or the clean one lacks the second, refined self-consistent run, so their difference is less sure.", "r²SCAN": 19.0, "PBEsol": 17.0, "LAK": 20.0}, {"member": "Ni in place of Al at the Σ9 (221)[1-10] symmetric tilt boundary of NiAl (CsCl type), 4.06 per nm²", "note": "The clean boundary has 1.11 fΩ m² in r²SCAN. Few or none of the search's random starts led straight to this form, so a lower one may well exist. In r²SCAN and PBEsol and LAK this cell or the clean one lacks the second, refined self-consistent run, so their difference is less sure.", "r²SCAN": 8.0, "PBEsol": 9.0, "LAK": 8.0}, {"member": "Ni in place of Al at the Σ9 (221)[1-10] symmetric tilt boundary of RuAl (CsCl type), 3.75 per nm²", "note": "The clean boundary has 0.85 fΩ m² in r²SCAN. In r²SCAN and PBEsol and LAK this cell or the clean one lacks the second, refined self-consistent run, so their difference is less sure.", "r²SCAN": 52.0, "PBEsol": 46.0, "LAK": 60.0}, {"member": "Ni in place of Co at the Σ11 (113)[1-10] symmetric tilt boundary of CoSi2 (fluorite), 2.13 per nm²", "note": "The clean boundary has 1.99 fΩ m² in r²SCAN. In r²SCAN the guest hardly binds to this boundary, if at all, so it wouldn't gather there. Its site lies 3.6 Å from the plane, inside a grain. In r²SCAN and PBEsol and LAK this cell or the clean one lacks the second, refined self-consistent run, so their difference is less sure.", "r²SCAN": 11.0, "PBEsol": 10.0, "LAK": 12.0}, {"member": "Ni in place of Co at the Σ5 (310)[001] symmetric tilt boundary of CoSi2 (fluorite), 1.12 per nm²", "note": "The clean boundary has 2.35 fΩ m² in r²SCAN. Few or none of the search's random starts led straight to this form, so a lower one may well exist. In r²SCAN and PBEsol and LAK this cell or the clean one lacks the second, refined self-consistent run, so their difference is less sure.", "r²SCAN": 3.0, "PBEsol": 3.0, "LAK": 2.0}, {"member": "Ni in place of Cu at the (101)[010] symmetric tilt boundary of CuAl2 (θ phase), 4.34 per nm²", "note": "The clean boundary has 0.669 fΩ m² in r²SCAN. In r²SCAN and PBEsol and LAK this cell or the clean one lacks the second, refined self-consistent run, so their difference is less sure.", "r²SCAN": 13.0, "PBEsol": 11.0, "LAK": 14.0}, {"member": "Ni in place of Cu at the (112)[1-10] symmetric tilt boundary of CuAl2 (θ phase), 1.21 per nm²", "note": "The clean boundary has 0.588 fΩ m² in r²SCAN. Its disturbed atoms lie in separate layers, or spread over more than 9 Å, so it may include a fault beside the named boundary, and its values are those of the whole. Few or none of the search's random starts led straight to this form, so a lower one may well exist. In r²SCAN and PBEsol and LAK this cell or the clean one lacks the second, refined self-consistent run, so their difference is less sure.", "r²SCAN": 3.0, "PBEsol": 3.0, "LAK": 3.0}, {"member": "Ni in place of Cu at the (211) twin boundary of CuAl2 (θ phase), 2.71 per nm²", "note": "The clean boundary has 0.914 fΩ m² in r²SCAN. Its disturbed atoms lie in separate layers, or spread over more than 9 Å, so it may include a fault beside the named boundary, and its values are those of the whole. In r²SCAN and PBEsol and LAK this cell or the clean one lacks the second, refined self-consistent run, so their difference is less sure.", "r²SCAN": 3.0, "PBEsol": 3.0, "LAK": 3.0}, {"member": "Ni in place of Cu at the Σ5 (310)[001] symmetric tilt boundary of CuAl2 (θ phase), 2.2 per nm²", "note": "The clean boundary has 0.502 fΩ m² in r²SCAN. Its disturbed atoms lie in separate layers, or spread over more than 9 Å, so it may include a fault beside the named boundary, and its values are those of the whole. In r²SCAN and PBEsol and LAK this cell or the clean one lacks the second, refined self-consistent run, so their difference is less sure.", "r²SCAN": 5.0, "PBEsol": 5.0, "LAK": 5.0}, {"member": "Ni in place of Mo at the (112)[1-10] symmetric tilt boundary of MoSi2 (C11b), 2.44 per nm²", "note": "The clean boundary has 14.8 fΩ m² in r²SCAN. In r²SCAN and PBEsol and LAK this cell or the clean one lacks the second, refined self-consistent run, so their difference is less sure. That matters more in this crystal. In the transmission's longer slab r²SCAN leaves a force of 0.11 eV/Å on a relaxed atom. In r²SCAN, PBEsol and LAK: a crystal has few channels. ", "r²SCAN": 124.0, "PBEsol": 105.0, "LAK": 141.0}, {"member": "Ni in place of Ru at the Σ3 (111)[1-10] symmetric tilt boundary of RuAl (CsCl type), 3.24 per nm²", "note": "The clean boundary has 1.5 fΩ m² in r²SCAN. In r²SCAN the guest hardly binds to this boundary, if at all, so it wouldn't gather there. Its site lies 1.2 Å from the plane. In r²SCAN and PBEsol and LAK this cell or the clean one lacks the second, refined self-consistent run, so their difference is less sure.", "r²SCAN": -21.0, "PBEsol": -23.0, "LAK": -18.0}, {"member": "Ni in place of Ru at the Σ3 (112)[1-10] symmetric tilt boundary of RuAl (CsCl type), 2.29 per nm²", "note": "The clean boundary has 0.655 fΩ m² in r²SCAN. In r²SCAN the guest hardly binds to this boundary, if at all, so it wouldn't gather there. Its site lies 1.3 Å from the plane. In r²SCAN and PBEsol and LAK this cell or the clean one lacks the second, refined self-consistent run, so their difference is less sure.", "r²SCAN": 30.0, "PBEsol": 34.0, "LAK": 26.0}, {"member": "Ni in place of Ru at the Σ5 (210)[001] symmetric tilt boundary of RuAl (CsCl type), 2.51 per nm²", "note": "The clean boundary has 1.81 fΩ m² in r²SCAN. In r²SCAN the guest hardly binds to this boundary, if at all, so it wouldn't gather there. Its site lies 1.6 Å from the plane. In r²SCAN and PBEsol and LAK this cell or the clean one lacks the second, refined self-consistent run, so their difference is less sure. In the transmission's longer slab r²SCAN leaves a force of 0.16 eV/Å on a relaxed atom.", "r²SCAN": 21.0, "PBEsol": 20.0, "LAK": 22.0}, {"member": "Ni in place of Ru at the Σ5 (310)[001] symmetric tilt boundary of RuAl (CsCl type), 3.55 per nm²", "note": "The clean boundary has 2.39 fΩ m² in r²SCAN. In r²SCAN the guest hardly binds to this boundary, if at all, so it wouldn't gather there. Its site lies 3.3 Å from the plane, inside a grain. In r²SCAN and PBEsol and LAK this cell or the clean one lacks the second, refined self-consistent run, so their difference is less sure. In the transmission's longer slab r²SCAN leaves a force of 0.11 eV/Å on a relaxed atom.", "r²SCAN": 3.0, "PBEsol": 4.0, "LAK": 3.0}, {"member": "Ni in place of Ru at the Σ7 (321)[-111] symmetric tilt boundary of RuAl (CsCl type), 3.0 per nm²", "note": "The clean boundary has 1.12 fΩ m² in r²SCAN. In r²SCAN and PBEsol and LAK this cell or the clean one lacks the second, refined self-consistent run, so their difference is less sure.", "r²SCAN": -19.0, "PBEsol": -19.0, "LAK": -21.0}, {"member": "Ni in place of Ru at the Σ9 (221)[1-10] symmetric tilt boundary of RuAl (CsCl type), 3.75 per nm²", "note": "The clean boundary has 0.85 fΩ m² in r²SCAN. In r²SCAN the guest hardly binds to this boundary, if at all, so it wouldn't gather there. Its site lies 2.2 Å from the plane. In r²SCAN and PBEsol and LAK this cell or the clean one lacks the second, refined self-consistent run, so their difference is less sure.", "r²SCAN": 50.0, "PBEsol": 52.0, "LAK": 47.0}, {"member": "Ni in place of Sc at the Σ3 (112)[1-10] symmetric tilt boundary of Al3Sc (L12), 1.22 per nm²", "note": "The clean boundary has 1.78 fΩ m² in r²SCAN. In r²SCAN and PBEsol and LAK this cell or the clean one lacks the second, refined self-consistent run, so their difference is less sure. In the transmission's longer slab r²SCAN leaves a force of 0.10 eV/Å on a relaxed atom.", "r²SCAN": 13.0, "PBEsol": 15.0, "LAK": 14.0}, {"member": "Ni in place of Sc at the Σ5 (210)[001] symmetric tilt boundary of Al3Sc (L12), 2.68 per nm²", "note": "The clean boundary has 1.54 fΩ m² in r²SCAN. In r²SCAN and PBEsol and LAK this cell or the clean one lacks the second, refined self-consistent run, so their difference is less sure.", "r²SCAN": 58.0, "PBEsol": 60.0, "LAK": 59.0}, {"member": "Ni in place of Sc at the Σ5 (310)[001] symmetric tilt boundary of Al3Sc (L12), 1.89 per nm²", "note": "The clean boundary has 1.79 fΩ m² in r²SCAN. In r²SCAN and PBEsol and LAK this cell or the clean one lacks the second, refined self-consistent run, so their difference is less sure.", "r²SCAN": 23.0, "PBEsol": 22.0, "LAK": 23.0}, {"member": "Ni in place of Si at the (011) twin boundary of NiSi (MnP type), 3.01 per nm²", "note": "The clean boundary has 1.84 fΩ m² in r²SCAN. In r²SCAN the guest hardly binds to this boundary, if at all, so it wouldn't gather there. Its site lies 2.0 Å from the plane. From its start at the searched site the grains slid by 0.4 Å, and neighbours' distances changed by up to 0.4 Å. So the boundary has changed its form, and the added resistance includes that. In r²SCAN and PBEsol and LAK this cell or the clean one lacks the second, refined self-consistent run, so their difference is less sure.", "r²SCAN": 45.0, "PBEsol": 43.0, "LAK": 46.0}, {"member": "Ni in place of Si at the (011) twin boundary of TiSi2 (C54), 3.53 per nm²", "note": "The clean boundary has 0.826 fΩ m² in r²SCAN. In r²SCAN and PBEsol and LAK this cell or the clean one lacks the second, refined self-consistent run, so their difference is less sure.", "r²SCAN": 137.0, "PBEsol": 145.0, "LAK": 138.0}, {"member": "Ni in place of Si at the (101) twin boundary of NiSi (MnP type), 1.98 per nm²", "note": "The clean boundary has 1.67 fΩ m² in r²SCAN. Few or none of the search's random starts led straight to this form, so a lower one may well exist. In r²SCAN and PBEsol and LAK this cell or the clean one lacks the second, refined self-consistent run, so their difference is less sure.", "r²SCAN": 65.0, "PBEsol": 65.0, "LAK": 63.0}, {"member": "Ni in place of Si at the (110) twin boundary of NiSi (MnP type), 2.94 per nm²", "note": "The clean boundary has 1.17 fΩ m² in r²SCAN. In r²SCAN and PBEsol and LAK this cell or the clean one lacks the second, refined self-consistent run, so their difference is less sure.", "r²SCAN": 33.0, "PBEsol": 32.0, "LAK": 35.0}, {"member": "Ni in place of Si at the (111) twin boundary of NiSi (MnP type), 0.88 per nm²", "note": "The clean boundary has 1.55 fΩ m² in r²SCAN. In r²SCAN and PBEsol and LAK this cell or the clean one lacks the second, refined self-consistent run, so their difference is less sure.", "r²SCAN": 0.0, "PBEsol": 2.0, "LAK": -3.0}, {"member": "Ni in place of Si at the (112)[1-10] symmetric tilt boundary of MoSi2 (C11b), 1.22 per nm²", "note": "The clean boundary has 14.8 fΩ m² in r²SCAN. In r²SCAN and PBEsol and LAK this cell or the clean one lacks the second, refined self-consistent run, so their difference is less sure. That matters more in this crystal. In the transmission's longer slab r²SCAN leaves a force of 0.11 eV/Å on a relaxed atom. In r²SCAN, PBEsol and LAK: a crystal has few channels. ", "r²SCAN": 217.0, "PBEsol": 152.0, "LAK": 289.0}, {"member": "Ni in place of Si at the (113) twin boundary of TiSi2 (C54), 2.79 per nm²", "note": "The clean boundary has 1.67 fΩ m² in r²SCAN. From its start at the searched site the grains slid by 0.8 Å, and neighbours' distances changed by up to 0.8 Å. So the boundary has changed its form, and the added resistance includes that. In r²SCAN and PBEsol and LAK this cell or the clean one lacks the second, refined self-consistent run, so their difference is less sure.", "r²SCAN": -3.0, "PBEsol": -5.0, "LAK": -3.0}, {"member": "Ni in place of Si at the (131) twin boundary of TiSi2 (C54), 2.74 per nm²", "note": "The clean boundary has 1.94 fΩ m² in r²SCAN. In r²SCAN and PBEsol and LAK this cell or the clean one lacks the second, refined self-consistent run, so their difference is less sure.", "r²SCAN": 1.0, "PBEsol": 1.0, "LAK": 1.0}, {"member": "Ni in place of Si at the Σ11 (113)[1-10] symmetric tilt boundary of CoSi2 (fluorite), 2.13 per nm²", "note": "The clean boundary has 1.99 fΩ m² in r²SCAN. In r²SCAN and PBEsol and LAK this cell or the clean one lacks the second, refined self-consistent run, so their difference is less sure.", "r²SCAN": -25.0, "PBEsol": -22.0, "LAK": -28.0}, {"member": "Ni in place of Si at the Σ5 (310)[001] symmetric tilt boundary of CoSi2 (fluorite), 1.12 per nm²", "note": "The clean boundary has 2.35 fΩ m² in r²SCAN. Few or none of the search's random starts led straight to this form, so a lower one may well exist. In r²SCAN and PBEsol and LAK this cell or the clean one lacks the second, refined self-consistent run, so their difference is less sure.", "r²SCAN": -7.0, "PBEsol": -6.0, "LAK": -8.0}, {"member": "Ni in place of Ti at the (011) twin boundary of TiSi2 (C54), 3.53 per nm²", "note": "The clean boundary has 0.826 fΩ m² in r²SCAN. In r²SCAN and PBEsol and LAK this cell or the clean one lacks the second, refined self-consistent run, so their difference is less sure.", "r²SCAN": 178.0, "PBEsol": 196.0, "LAK": 176.0}, {"member": "Ni in place of Ti at the (113) twin boundary of TiSi2 (C54), 2.79 per nm²", "note": "The clean boundary has 1.67 fΩ m² in r²SCAN. From its start at the searched site the grains slid by 0.4 Å, and neighbours' distances changed by up to 0.3 Å. So the boundary has changed its form, and the added resistance includes that. In r²SCAN and PBEsol and LAK this cell or the clean one lacks the second, refined self-consistent run, so their difference is less sure.", "r²SCAN": 3.0, "PBEsol": 4.0, "LAK": 3.0}, {"member": "Ni in place of Ti at the (131) twin boundary of TiSi2 (C54), 2.74 per nm²", "note": "The clean boundary has 1.94 fΩ m² in r²SCAN. In r²SCAN and PBEsol and LAK this cell or the clean one lacks the second, refined self-consistent run, so their difference is less sure.", "r²SCAN": 17.0, "PBEsol": 20.0, "LAK": 17.0}], "agreement": {"margin": 3.0, "PBEsol against r²SCAN": {"on_each_member's_sign": {"agree": 90, "disagree": 0, "too_close_to_tell": 17}, "on_each_pair's_order": {"agree": 4976, "disagree": 14, "too_close_to_tell": 681}, "mean_difference": -1.41, "mean_absolute_difference_as_percent_of_the_mean_size": 10.0, "mean_absolute_difference_in_changes_between_members_as_percent_of_their_mean_size": 13.6}, "LAK against r²SCAN": {"on_each_member's_sign": {"agree": 78, "disagree": 0, "too_close_to_tell": 18}, "on_each_pair's_order": {"agree": 4080, "disagree": 2, "too_close_to_tell": 478}, "mean_difference": 0.99, "mean_absolute_difference_as_percent_of_the_mean_size": 6.9, "mean_absolute_difference_in_changes_between_members_as_percent_of_their_mean_size": 9.3}, "LDA against r²SCAN": {"on_each_member's_sign": {"agree": 9, "disagree": 0, "too_close_to_tell": 2}, "on_each_pair's_order": {"agree": 47, "disagree": 0, "too_close_to_tell": 8}, "mean_difference": -7.64, "mean_absolute_difference_as_percent_of_the_mean_size": 30.1, "mean_absolute_difference_in_changes_between_members_as_percent_of_their_mean_size": 22.7}, "PBEsol+SOC against r²SCAN": {"on_each_member's_sign": {"agree": 2, "disagree": 1}, "on_each_pair's_order": {"agree": 3, "disagree": 0}, "mean_difference": -0.333, "mean_absolute_difference_as_percent_of_the_mean_size": 30.9, "mean_absolute_difference_in_changes_between_members_as_percent_of_their_mean_size": 34.0}}}]}